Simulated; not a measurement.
{"material": "Ni in Co at 400 K", "family": "solutes at the grain boundaries of liners, plugs and other chip metals", "design": {"metal": "Co", "solute": "Ni", "kelvin": 400}, "subject": "A solute's segregation to high-angle grain boundaries of a metal", "method": "The DFT code: r²SCAN with PAW at 420 eV and Gaussian smearing of 0.2 eV, extrapolated to none, with spin where the host is Co, and a starting spin on solutes that may keep one. One solute lies in a crystal of 96 to 128 atoms, or at one of three high-angle boundaries in a periodic bicrystal of 80 to 112. The learned potential PET-OMat (or PET-MAD, for Ti, and for O and F in Co, Mo and W) picks up to four sites at each, and DFT relaxes them. The boundaries' widths, the harmonic vibrations and the thermal expansion come from such a potential. White and Coghlan's isotherm combines the sites. Each energy is corrected, from DFT's stress, for the strain that the cell would release if the grain could swell or the boundary widen. The boundary's stiffness is the potential's.", "check_against_measurements": {"summary": "No usable free energy of one solute was found measured in any of these metals, so the checks are on others. On fourteen pairs in Cu, Ni, Al, Pt and Nb, the change between two solutes was 0.28 eV off, against 0.46 for predicting no change, and on ten in Fe it was 0.55 against 0.35, mostly since P and S were 1.1 and 0.7 eV too strong, with nearly every large change in the right direction. The measured values were about 0.6 of ours, so the error grows with the strength. Four pairs in hcp metals were checked, which is too few for a verdict. Ca and Y in Mg (−0.37 and −0.25 eV) were near the −0.32 and −0.27 that we derived from single boundaries' profiles (Mouhib 2024, whose own value from the peak is about −0.16, and Robson 2016). Co and Cr in Zr were too strong by 1.2 and 0.5 eV, against tracer diffusion's −0.07 and 0 (Corvalán Moya 2007), and the cause is unchecked. In an as-grown Ru film, which needn't be at equilibrium, one impurity that segregates in our calculation wasn't enriched at the boundaries (Wang and co-workers). Nothing checks the deepest site or the added volume, and the clean boundaries' energies, which the reports print, failed a check against hot metals, by threefold in W and Mo.", "properties": {"free energy of segregation to the boundaries": {"bar": "unchecked", "least_change_taken_as_resolved": "0.7 eV"}}, "failed": {"a clean boundary's energy": "an error in a change of 0.60 in the logarithm, against a bar of 0.30 and 0.50 for predicting no change"}}, "limits": "Three ordered boundaries stand for a polycrystal's. The sites fill independently, so solutes neither attract nor repel one another, beyond their own images 5 to 10 Å away. Whether the solute would dissolve or precipitate isn't tested. A site is set aside if the boundary rebuilds around it and stays so without the solute. In the small cell one grain can slide about 1 Å towards a solute. Such sites are kept, and their number is rough. A solute with no preference comes out near −0.05 eV, since the sites that are counted can make several monolayers. The boundaries in Ti, hcp Co and Au include twins or other boundaries of low energy, since some that are more general rebuild in the potential. r²SCAN in the DFT code gives hcp Co a fault of −75 mJ/m², against a measured 27 (Korner 1983), and magnetises Pd, which is held nonmagnetic here. The causes are unchecked. A solute with spin starts from one state in each cell, and no lower one is sought. In test cells of non-magnetic metals, of which only Cu's had a grain boundary, other starts lowered none by more than 0.13 eV, except Co in Au (0.7 eV). At the twist boundaries of Ti and hcp Co, the k-mesh lacks some of the cell's symmetry along its long axis, which the DFT code may warn of. The effect wasn't measured.", "values": [{"property": "volume that one dissolved atom adds", "value": -0.64, "unit": "Å³"}, {"property": "free energy of segregation to the boundaries", "value": -0.137, "unit": "eV"}, {"property": "segregation energy at the deepest site that was calculated", "value": -0.188, "unit": "eV"}], "free_energy_of_segregation_eV_by_kelvin": {"400": -0.137, "500": -0.143, "600": -0.15, "700": -0.157, "800": -0.166, "900": -0.175}, "report": "Co is fcc here, with a = 3.514 Å and a bulk modulus of 210 GPa, and is ferromagnetic, with 1.95 µB an atom.\nIn the grain, Ni (in place of one Co, 12 neighbours at 2.48 Å and the next at 3.52, +0.8 µB) changes the volume by -0.64 Å³, or -6% of one Co atom's. The learned potential PET-OMat relaxed that cell, and r²SCAN relaxed it further.\nThe energy to move one Ni from the grain to each site, without vibrations, so that a negative one attracts it. The learned potential PET-OMat picked and first relaxed these sites, and r²SCAN in the DFT code relaxed them further wherever its forces asked for that. A site's number names a place in that clean boundary, and is the same for every solute in this metal. Its count can take in other sites that are nearly alike.\n  Σ5(210) tilt, clean 1.48 J/m² at 0 K:\n    -0.19 eV, counted as 7.2 sites/nm² (in place of one Co, 0.0 Å from site 3, 12 neighbours at 2.53–2.61 Å and the next at 3.51, +0.8 µB)\n    -0.11 eV, counted as 14.5 sites/nm² (in place of one Co, 0.1 Å from site 2, 11 neighbours at 2.41–2.55 Å and the next at 3.30, +0.7 µB)\n    -0.09 eV, counted as 29.0 sites/nm² (in place of one Co, 0.0 Å from site 5, 12 neighbours at 2.37–2.53 Å and the next at 3.45, +0.8 µB)\n    +0.16 eV, counted as 7.2 sites/nm² (interstitial, 11 neighbours at 2.21–2.75 Å and the next at 3.53, +0.8 µB)\n  Σ5(310) tilt, clean 1.42 J/m² at 0 K:\n    -0.13 eV, counted as 10.2 sites/nm² (in place of one Co, 0.0 Å from site 7, with like sites only 2.49 Å apart, 12 neighbours at 2.45–2.50 Å and the next at 3.31, +0.7 µB)\n    -0.11 eV, counted as 5.1 sites/nm² (in place of one Co, 0.0 Å from site 2, 14 neighbours at 2.51–2.79 Å and the next at 3.52, +0.8 µB)\n    -0.07 eV, counted as 10.2 sites/nm² (in place of one Co, 0.0 Å from site 5, 12 neighbours at 2.37–2.98 Å and the next at 3.46, +0.8 µB)\n    +0.22 eV, counted as 5.1 sites/nm² (interstitial, 11 neighbours at 2.25–2.64 Å and the next at 3.63, +0.8 µB)\n  Σ5(100) twist, clean 1.22 J/m² at 0 K:\n    -0.10 eV, counted as 19.4 sites/nm² (in place of one Co, 0.0 Å from site 6, with like sites only 2.45 Å apart, 12 neighbours at 2.41–2.54 Å and the next at 3.47, +0.8 µB)\n    -0.09 eV, counted as 6.5 sites/nm² (in place of one Co, 0.0 Å from site 5, 12 neighbours at 2.53–2.56 Å and the next at 3.46, +0.7 µB)\n    -0.06 eV, counted as 25.9 sites/nm² (in place of one Co, 0.0 Å from site 2, 11 neighbours at 2.31–2.95 Å and the next at 3.39, +0.8 µB)\n    +0.72 eV, counted as 3.2 sites/nm² (interstitial, with the grains slid, 11 neighbours at 2.21–2.79 Å and the next at 3.37, +0.8 µB)\nTo the three boundaries together, at 400 K and a quarter of a monolayer, the free energy of segregation is -0.14 eV. It would be -0.14 without the vibrations and thermal expansion, which are the learned potential's, on the structures that it relaxed.", "cells": [{"cell": "clean grain", "dft_version": "0.2.0", "k_mesh": [6, 6, 6], "energy_eV": -554207.6411889852, "stress_GPa": [[0.1289, 0.0, -0.0], [0.0, 0.1289, 0.0], [-0.0, 0.0, 0.1289]], "total_site_moment_bohr_magnetons": 210.28, "start_made_by": "the ideal lattice", "start_angstrom": {"symbols": ["Co", "Co", "Co", "Co", "Co", "Co", "Co", "Co", "Co", "Co", "Co", "Co", "Co", "Co", "Co", "Co", "Co", "Co", "Co", "Co", "Co", "Co", "Co", "Co", "Co", "Co", "Co", "Co", "Co", "Co", "Co", "Co", "Co", "Co", "Co", "Co", "Co", "Co", "Co", "Co", "Co", "Co", "Co", "Co", "Co", "Co", "Co", "Co", "Co", "Co", "Co", "Co", "Co", "Co", "Co", "Co", "Co", "Co", "Co", "Co", "Co", "Co", "Co", "Co", "Co", "Co", "Co", "Co", "Co", "Co", "Co", "Co", "Co", "Co", "Co", "Co", "Co", "Co", "Co", "Co", "Co", "Co", "Co", "Co", "Co", "Co", "Co", "Co", "Co", "Co", "Co", "Co", "Co", "Co", "Co", "Co", "Co", "Co", "Co", "Co", "Co", "Co", "Co", "Co", "Co", "Co", "Co", "Co"], "cell": [[10.5414, 0.0, 0.0], [0.0, 10.5414, 0.0], [0.0, 0.0, 10.5414]], "positions": [[0.0, 0.0, 0.0], [0.0, 1.7569, 1.7569], [1.7569, 0.0, 1.7569], [1.7569, 1.7569, 0.0], [0.0, 0.0, 3.5138], [0.0, 1.7569, 5.2707], [1.7569, 0.0, 5.2707], [1.7569, 1.7569, 3.5138], [0.0, 0.0, 7.0276], [0.0, 1.7569, 8.7845], [1.7569, 0.0, 8.7845], [1.7569, 1.7569, 7.0276], [0.0, 3.5138, 0.0], [0.0, 5.2707, 1.7569], [1.7569, 3.5138, 1.7569], [1.7569, 5.2707, 0.0], [0.0, 3.5138, 3.5138], [0.0, 5.2707, 5.2707], [1.7569, 3.5138, 5.2707], [1.7569, 5.2707, 3.5138], [0.0, 3.5138, 7.0276], [0.0, 5.2707, 8.7845], [1.7569, 3.5138, 8.7845], [1.7569, 5.2707, 7.0276], [0.0, 7.0276, 0.0], [0.0, 8.7845, 1.7569], [1.7569, 7.0276, 1.7569], [1.7569, 8.7845, 0.0], [0.0, 7.0276, 3.5138], [0.0, 8.7845, 5.2707], [1.7569, 7.0276, 5.2707], [1.7569, 8.7845, 3.5138], [0.0, 7.0276, 7.0276], [0.0, 8.7845, 8.7845], [1.7569, 7.0276, 8.7845], [1.7569, 8.7845, 7.0276], [3.5138, 0.0, 0.0], [3.5138, 1.7569, 1.7569], [5.2707, 0.0, 1.7569], [5.2707, 1.7569, 0.0], [3.5138, 0.0, 3.5138], [3.5138, 1.7569, 5.2707], [5.2707, 0.0, 5.2707], [5.2707, 1.7569, 3.5138], [3.5138, 0.0, 7.0276], [3.5138, 1.7569, 8.7845], [5.2707, 0.0, 8.7845], [5.2707, 1.7569, 7.0276], [3.5138, 3.5138, 0.0], [3.5138, 5.2707, 1.7569], [5.2707, 3.5138, 1.7569], [5.2707, 5.2707, 0.0], [3.5138, 3.5138, 3.5138], [3.5138, 5.2707, 5.2707], [5.2707, 3.5138, 5.2707], [5.2707, 5.2707, 3.5138], [3.5138, 3.5138, 7.0276], [3.5138, 5.2707, 8.7845], [5.2707, 3.5138, 8.7845], [5.2707, 5.2707, 7.0276], [3.5138, 7.0276, 0.0], [3.5138, 8.7845, 1.7569], [5.2707, 7.0276, 1.7569], [5.2707, 8.7845, 0.0], [3.5138, 7.0276, 3.5138], [3.5138, 8.7845, 5.2707], [5.2707, 7.0276, 5.2707], [5.2707, 8.7845, 3.5138], [3.5138, 7.0276, 7.0276], [3.5138, 8.7845, 8.7845], [5.2707, 7.0276, 8.7845], [5.2707, 8.7845, 7.0276], [7.0276, 0.0, 0.0], [7.0276, 1.7569, 1.7569], [8.7845, 0.0, 1.7569], [8.7845, 1.7569, 0.0], [7.0276, 0.0, 3.5138], [7.0276, 1.7569, 5.2707], [8.7845, 0.0, 5.2707], [8.7845, 1.7569, 3.5138], [7.0276, 0.0, 7.0276], [7.0276, 1.7569, 8.7845], [8.7845, 0.0, 8.7845], [8.7845, 1.7569, 7.0276], [7.0276, 3.5138, 0.0], [7.0276, 5.2707, 1.7569], [8.7845, 3.5138, 1.7569], [8.7845, 5.2707, 0.0], [7.0276, 3.5138, 3.5138], [7.0276, 5.2707, 5.2707], [8.7845, 3.5138, 5.2707], [8.7845, 5.2707, 3.5138], [7.0276, 3.5138, 7.0276], [7.0276, 5.2707, 8.7845], [8.7845, 3.5138, 8.7845], [8.7845, 5.2707, 7.0276], [7.0276, 7.0276, 0.0], [7.0276, 8.7845, 1.7569], [8.7845, 7.0276, 1.7569], [8.7845, 8.7845, 0.0], [7.0276, 7.0276, 3.5138], [7.0276, 8.7845, 5.2707], [8.7845, 7.0276, 5.2707], [8.7845, 8.7845, 3.5138], [7.0276, 7.0276, 7.0276], [7.0276, 8.7845, 8.7845], [8.7845, 7.0276, 8.7845], [8.7845, 8.7845, 7.0276]]}, "relaxed_by_dft_angstrom": {"symbols": ["Co", "Co", "Co", "Co", "Co", "Co", "Co", "Co", "Co", "Co", "Co", "Co", "Co", "Co", "Co", "Co", "Co", "Co", "Co", "Co", "Co", "Co", "Co", "Co", "Co", "Co", "Co", "Co", "Co", "Co", "Co", "Co", "Co", "Co", "Co", "Co", "Co", "Co", "Co", "Co", "Co", "Co", "Co", "Co", "Co", "Co", "Co", "Co", "Co", "Co", "Co", "Co", "Co", "Co", "Co", "Co", "Co", "Co", "Co", "Co", "Co", "Co", "Co", "Co", "Co", "Co", "Co", "Co", "Co", "Co", "Co", "Co", "Co", "Co", "Co", "Co", "Co", "Co", "Co", "Co", "Co", "Co", "Co", "Co", "Co", "Co", "Co", "Co", "Co", "Co", "Co", "Co", "Co", "Co", "Co", "Co", "Co", "Co", "Co", "Co", "Co", "Co", "Co", "Co", "Co", "Co", "Co", "Co"], "cell": [[10.5414, 0.0, 0.0], [0.0, 10.5414, 0.0], [0.0, 0.0, 10.5414]], "positions": [[0.0, 0.0, 0.0], [0.0, 1.7569, 1.7569], [1.7569, 0.0, 1.7569], [1.7569, 1.7569, 0.0], [0.0, 0.0, 3.5138], [0.0, 1.7569, 5.2707], [1.7569, 0.0, 5.2707], [1.7569, 1.7569, 3.5138], [0.0, 0.0, 7.0276], [0.0, 1.7569, 8.7845], [1.7569, 0.0, 8.7845], [1.7569, 1.7569, 7.0276], [0.0, 3.5138, 0.0], [0.0, 5.2707, 1.7569], [1.7569, 3.5138, 1.7569], [1.7569, 5.2707, 0.0], [0.0, 3.5138, 3.5138], [0.0, 5.2707, 5.2707], [1.7569, 3.5138, 5.2707], [1.7569, 5.2707, 3.5138], [0.0, 3.5138, 7.0276], [0.0, 5.2707, 8.7845], [1.7569, 3.5138, 8.7845], [1.7569, 5.2707, 7.0276], [0.0, 7.0276, 0.0], [0.0, 8.7845, 1.7569], [1.7569, 7.0276, 1.7569], [1.7569, 8.7845, 0.0], [0.0, 7.0276, 3.5138], [0.0, 8.7845, 5.2707], [1.7569, 7.0276, 5.2707], [1.7569, 8.7845, 3.5138], [0.0, 7.0276, 7.0276], [0.0, 8.7845, 8.7845], [1.7569, 7.0276, 8.7845], [1.7569, 8.7845, 7.0276], [3.5138, 0.0, 0.0], [3.5138, 1.7569, 1.7569], [5.2707, 0.0, 1.7569], [5.2707, 1.7569, 0.0], [3.5138, 0.0, 3.5138], [3.5138, 1.7569, 5.2707], [5.2707, 0.0, 5.2707], [5.2707, 1.7569, 3.5138], [3.5138, 0.0, 7.0276], [3.5138, 1.7569, 8.7845], [5.2707, 0.0, 8.7845], [5.2707, 1.7569, 7.0276], [3.5138, 3.5138, 0.0], [3.5138, 5.2707, 1.7569], [5.2707, 3.5138, 1.7569], [5.2707, 5.2707, 0.0], [3.5138, 3.5138, 3.5138], [3.5138, 5.2707, 5.2707], [5.2707, 3.5138, 5.2707], [5.2707, 5.2707, 3.5138], [3.5138, 3.5138, 7.0276], [3.5138, 5.2707, 8.7845], [5.2707, 3.5138, 8.7845], [5.2707, 5.2707, 7.0276], [3.5138, 7.0276, 0.0], [3.5138, 8.7845, 1.7569], [5.2707, 7.0276, 1.7569], [5.2707, 8.7845, 0.0], [3.5138, 7.0276, 3.5138], [3.5138, 8.7845, 5.2707], [5.2707, 7.0276, 5.2707], [5.2707, 8.7845, 3.5138], [3.5138, 7.0276, 7.0276], [3.5138, 8.7845, 8.7845], [5.2707, 7.0276, 8.7845], [5.2707, 8.7845, 7.0276], [7.0276, 0.0, 0.0], [7.0276, 1.7569, 1.7569], [8.7845, 0.0, 1.7569], [8.7845, 1.7569, 0.0], [7.0276, 0.0, 3.5138], [7.0276, 1.7569, 5.2707], [8.7845, 0.0, 5.2707], [8.7845, 1.7569, 3.5138], [7.0276, 0.0, 7.0276], [7.0276, 1.7569, 8.7845], [8.7845, 0.0, 8.7845], [8.7845, 1.7569, 7.0276], [7.0276, 3.5138, 0.0], [7.0276, 5.2707, 1.7569], [8.7845, 3.5138, 1.7569], [8.7845, 5.2707, 0.0], [7.0276, 3.5138, 3.5138], [7.0276, 5.2707, 5.2707], [8.7845, 3.5138, 5.2707], [8.7845, 5.2707, 3.5138], [7.0276, 3.5138, 7.0276], [7.0276, 5.2707, 8.7845], [8.7845, 3.5138, 8.7845], [8.7845, 5.2707, 7.0276], [7.0276, 7.0276, 0.0], [7.0276, 8.7845, 1.7569], [8.7845, 7.0276, 1.7569], [8.7845, 8.7845, 0.0], [7.0276, 7.0276, 3.5138], [7.0276, 8.7845, 5.2707], [8.7845, 7.0276, 5.2707], [8.7845, 8.7845, 3.5138], [7.0276, 7.0276, 7.0276], [7.0276, 8.7845, 8.7845], [8.7845, 7.0276, 8.7845], [8.7845, 8.7845, 7.0276]]}}, {"cell": "grain with one Ni", "site": "in place of one Co, 12 neighbours at 2.48 Å and the next at 3.52, +0.8 µB", "energy_from_the_grain_eV": 0.0, "dft_version": "0.2.0", "k_mesh": [6, 6, 6], "energy_eV": -554921.2438242951, "stress_GPa": [[0.2436, -0.0, 0.0], [-0.0, 0.2436, -0.0], [0.0, -0.0, 0.2436]], "total_site_moment_bohr_magnetons": 209.24, "start_made_by": "relaxation in the learned potential PET-OMat", "start_angstrom": {"symbols": ["Ni", "Co", "Co", "Co", "Co", "Co", "Co", "Co", "Co", "Co", "Co", "Co", "Co", "Co", "Co", "Co", "Co", "Co", "Co", "Co", "Co", "Co", "Co", "Co", "Co", "Co", "Co", "Co", "Co", "Co", "Co", "Co", "Co", "Co", "Co", "Co", "Co", "Co", "Co", "Co", "Co", "Co", "Co", "Co", "Co", "Co", "Co", "Co", "Co", "Co", "Co", "Co", "Co", "Co", "Co", "Co", "Co", "Co", "Co", "Co", "Co", "Co", "Co", "Co", "Co", "Co", "Co", "Co", "Co", "Co", "Co", "Co", "Co", "Co", "Co", "Co", "Co", "Co", "Co", "Co", "Co", "Co", "Co", "Co", "Co", "Co", "Co", "Co", "Co", "Co", "Co", "Co", "Co", "Co", "Co", "Co", "Co", "Co", "Co", "Co", "Co", "Co", "Co", "Co", "Co", "Co", "Co", "Co"], "cell": [[10.5414, 0.0, 0.0], [0.0, 10.5414, 0.0], [0.0, 0.0, 10.5414]], "positions": [[0.001142, 0.002503, 0.005775], [0.001142, 1.762335, 1.765607], [1.760974, 0.002503, 1.765607], [1.760974, 1.762335, 0.005775], [0.001142, 0.002503, 3.518742], [0.001142, 1.758723, 5.276475], [1.757362, 0.002503, 5.276475], [1.757953, 1.759315, 3.520189], [0.001142, 0.002503, 7.034208], [0.001142, 1.762335, 8.787343], [1.760974, 0.002503, 8.787343], [1.757953, 1.759315, 7.032761], [0.001142, 3.51547, 0.005775], [0.001142, 5.273203, 1.761995], [1.757953, 3.516917, 1.762587], [1.757362, 5.273203, 0.005775], [0.001142, 3.516275, 3.519547], [0.001142, 5.273203, 5.276475], [1.757846, 3.516039, 5.276475], [1.757846, 5.273203, 3.519311], [0.001142, 3.516275, 7.033403], [0.001142, 5.273203, 8.790955], [1.757953, 3.516917, 8.790364], [1.757846, 5.273203, 7.03364], [0.001142, 7.030936, 0.005775], [0.001142, 8.784071, 1.765607], [1.757953, 7.029489, 1.762587], [1.760974, 8.784071, 0.005775], [0.001142, 7.030131, 3.519547], [0.001142, 8.787683, 5.276475], [1.757846, 7.030368, 5.276475], [1.757953, 8.787092, 3.520189], [0.001142, 7.030131, 7.033403], [0.001142, 8.784071, 8.787343], [1.757953, 7.029489, 8.790364], [1.757953, 8.787092, 7.032761], [3.514109, 0.002503, 0.005775], [3.515555, 1.759315, 1.762587], [5.271842, 0.002503, 1.761995], [5.271842, 1.758723, 0.005775], [3.514913, 0.002503, 3.519547], [3.514677, 1.759208, 5.276475], [5.271842, 0.002503, 5.276475], [5.271842, 1.759208, 3.519311], [3.514913, 0.002503, 7.033403], [3.515555, 1.759315, 8.790364], [5.271842, 0.002503, 8.790955], [5.271842, 1.759208, 7.03364], [3.514913, 3.516275, 0.005775], [3.514677, 5.273203, 1.76248], [5.271842, 3.516039, 1.76248], [5.271842, 5.273203, 0.005775], [3.514888, 3.51625, 3.519522], [3.514761, 5.273203, 5.276475], [5.271842, 3.516123, 5.276475], [5.271842, 5.273203, 3.519395], [3.514888, 3.51625, 7.033428], [3.514677, 5.273203, 8.79047], [5.271842, 3.516039, 8.79047], [5.271842, 5.273203, 7.033556], [3.514913, 7.030131, 0.005775], [3.515555, 8.787092, 1.762587], [5.271842, 7.030368, 1.76248], [5.271842, 8.787683, 0.005775], [3.514888, 7.030156, 3.519522], [3.514677, 8.787198, 5.276475], [5.271842, 7.030284, 5.276475], [5.271842, 8.787198, 3.519311], [3.514888, 7.030156, 7.033428], [3.515555, 8.787092, 8.790364], [5.271842, 7.030368, 8.79047], [5.271842, 8.787198, 7.03364], [7.029574, 0.002503, 0.005775], [7.028128, 1.759315, 1.762587], [8.782709, 0.002503, 1.765607], [8.782709, 1.762335, 0.005775], [7.02877, 0.002503, 3.519547], [7.029006, 1.759208, 5.276475], [8.786321, 0.002503, 5.276475], [8.78573, 1.759315, 3.520189], [7.02877, 0.002503, 7.033403], [7.028128, 1.759315, 8.790364], [8.782709, 0.002503, 8.787343], [8.78573, 1.759315, 7.032761], [7.02877, 3.516275, 0.005775], [7.029006, 5.273203, 1.76248], [8.78573, 3.516917, 1.762587], [8.786321, 5.273203, 0.005775], [7.028795, 3.51625, 3.519522], [7.028922, 5.273203, 5.276475], [8.785837, 3.516039, 5.276475], [8.785837, 5.273203, 3.519311], [7.028795, 3.51625, 7.033428], [7.029006, 5.273203, 8.79047], [8.78573, 3.516917, 8.790364], [8.785837, 5.273203, 7.03364], [7.02877, 7.030131, 0.005775], [7.028128, 8.787092, 1.762587], [8.78573, 7.029489, 1.762587], [8.782709, 8.784071, 0.005775], [7.028795, 7.030156, 3.519522], [7.029006, 8.787198, 5.276475], [8.785837, 7.030368, 5.276475], [8.78573, 8.787092, 3.520189], [7.028795, 7.030156, 7.033428], [7.028128, 8.787092, 8.790364], [8.78573, 7.029489, 8.790364], [8.78573, 8.787092, 7.032761]]}, "relaxed_by_dft_angstrom": {"symbols": ["Ni", "Co", "Co", "Co", "Co", "Co", "Co", "Co", "Co", "Co", "Co", "Co", "Co", "Co", "Co", "Co", "Co", "Co", "Co", "Co", "Co", "Co", "Co", "Co", "Co", "Co", "Co", "Co", "Co", "Co", "Co", "Co", "Co", "Co", "Co", "Co", "Co", "Co", "Co", "Co", "Co", "Co", "Co", "Co", "Co", "Co", "Co", "Co", "Co", "Co", "Co", "Co", "Co", "Co", "Co", "Co", "Co", "Co", "Co", "Co", "Co", "Co", "Co", "Co", "Co", "Co", "Co", "Co", "Co", "Co", "Co", "Co", "Co", "Co", "Co", "Co", "Co", "Co", "Co", "Co", "Co", "Co", "Co", "Co", "Co", "Co", "Co", "Co", "Co", "Co", "Co", "Co", "Co", "Co", "Co", "Co", "Co", "Co", "Co", "Co", "Co", "Co", "Co", "Co", "Co", "Co", "Co", "Co"], "cell": [[10.5414, 0.0, 0.0], [0.0, 10.5414, 0.0], [0.0, 0.0, 10.5414]], "positions": [[0.001142, 0.002503, 0.005775], [0.001142, 1.756443, 1.759715], [1.755082, 0.002503, 1.759715], [1.755082, 1.756443, 0.005775], [0.001142, 0.002503, 3.521793], [0.001142, 1.758404, 5.276475], [1.757043, 0.002503, 5.276475], [1.757547, 1.758908, 3.519778], [0.001142, 0.002503, 7.031157], [0.001142, 1.756443, 8.793235], [1.755082, 0.002503, 8.793235], [1.757547, 1.758908, 7.033173], [0.001142, 3.518521, 0.005775], [0.001142, 5.273203, 1.761676], [1.757547, 3.516506, 1.76218], [1.757043, 5.273203, 0.005775], [0.001142, 3.515053, 3.518325], [0.001142, 5.273203, 5.276475], [1.757047, 3.515055, 5.276475], [1.757047, 5.273203, 3.518327], [0.001142, 3.515053, 7.034625], [0.001142, 5.273203, 8.791274], [1.757547, 3.516506, 8.79077], [1.757047, 5.273203, 7.034624], [0.001142, 7.027885, 0.005775], [0.001142, 8.789963, 1.759715], [1.757547, 7.029901, 1.76218], [1.755082, 8.789963, 0.005775], [0.001142, 7.031353, 3.518325], [0.001142, 8.788002, 5.276475], [1.757047, 7.031352, 5.276475], [1.757547, 8.787498, 3.519778], [0.001142, 7.031353, 7.034625], [0.001142, 8.789963, 8.793235], [1.757547, 7.029901, 8.79077], [1.757547, 8.787498, 7.033173], [3.517159, 0.002503, 0.005775], [3.515144, 1.758908, 1.76218], [5.271842, 0.002503, 1.761676], [5.271842, 1.758404, 0.005775], [3.513692, 0.002503, 3.518325], [3.513693, 1.758409, 5.276475], [5.271842, 0.002503, 5.276475], [5.271842, 1.758409, 3.518327], [3.513692, 0.002503, 7.034625], [3.515144, 1.758908, 8.79077], [5.271842, 0.002503, 8.791274], [5.271842, 1.758409, 7.034624], [3.513692, 3.515053, 0.005775], [3.513693, 5.273203, 1.761681], [5.271842, 3.515055, 1.761681], [5.271842, 5.273203, 0.005775], [3.514507, 3.515868, 3.51914], [3.514933, 5.273203, 5.276475], [5.271842, 3.516295, 5.276475], [5.271842, 5.273203, 3.519567], [3.514507, 3.515868, 7.03381], [3.513693, 5.273203, 8.79127], [5.271842, 3.515055, 8.79127], [5.271842, 5.273203, 7.033384], [3.513692, 7.031353, 0.005775], [3.515144, 8.787498, 1.76218], [5.271842, 7.031352, 1.761681], [5.271842, 8.788002, 0.005775], [3.514507, 7.030538, 3.51914], [3.513693, 8.787998, 5.276475], [5.271842, 7.030112, 5.276475], [5.271842, 8.787998, 3.518327], [3.514507, 7.030538, 7.03381], [3.515144, 8.787498, 8.79077], [5.271842, 7.031352, 8.79127], [5.271842, 8.787998, 7.034624], [7.026524, 0.002503, 0.005775], [7.028539, 1.758908, 1.76218], [8.788602, 0.002503, 1.759715], [8.788602, 1.756443, 0.005775], [7.029991, 0.002503, 3.518325], [7.02999, 1.758409, 5.276475], [8.786641, 0.002503, 5.276475], [8.786136, 1.758908, 3.519778], [7.029991, 0.002503, 7.034625], [7.028539, 1.758908, 8.79077], [8.788602, 0.002503, 8.793235], [8.786136, 1.758908, 7.033173], [7.029991, 3.515053, 0.005775], [7.02999, 5.273203, 1.761681], [8.786136, 3.516506, 1.76218], [8.786641, 5.273203, 0.005775], [7.029177, 3.515868, 3.51914], [7.02875, 5.273203, 5.276475], [8.786636, 3.515055, 5.276475], [8.786636, 5.273203, 3.518327], [7.029177, 3.515868, 7.03381], [7.02999, 5.273203, 8.79127], [8.786136, 3.516506, 8.79077], [8.786636, 5.273203, 7.034624], [7.029991, 7.031353, 0.005775], [7.028539, 8.787498, 1.76218], [8.786136, 7.029901, 1.76218], [8.788602, 8.789963, 0.005775], [7.029177, 7.030538, 3.51914], [7.02999, 8.787998, 5.276475], [8.786636, 7.031352, 5.276475], [8.786136, 8.787498, 3.519778], [7.029177, 7.030538, 7.03381], [7.028539, 8.787498, 8.79077], [8.786136, 7.029901, 8.79077], [8.786136, 8.787498, 7.033173]]}}, {"cell": "clean Σ5(210) tilt boundary", "dft_version": "0.2.0", "k_mesh": [5, 4, 2], "energy_eV": -451566.4246210194, "stress_GPa": [[1.6314, -0.0106, 0.0351], [-0.0106, 3.216, 0.0229], [0.0351, 0.0229, 0.1059]], "total_site_moment_bohr_magnetons": 171.86, "start_made_by": "relaxation in the learned potential PET-OMat", "start_angstrom": {"symbols": ["Co", "Co", "Co", "Co", "Co", "Co", "Co", "Co", "Co", "Co", "Co", "Co", "Co", "Co", "Co", "Co", "Co", "Co", "Co", "Co", "Co", "Co", "Co", "Co", "Co", "Co", "Co", "Co", "Co", "Co", "Co", "Co", "Co", "Co", "Co", "Co", "Co", "Co", "Co", "Co", "Co", "Co", "Co", "Co", "Co", "Co", "Co", "Co", "Co", "Co", "Co", "Co", "Co", "Co", "Co", "Co", "Co", "Co", "Co", "Co", "Co", "Co", "Co", "Co", "Co", "Co", "Co", "Co", "Co", "Co", "Co", "Co", "Co", "Co", "Co", "Co", "Co", "Co", "Co", "Co", "Co", "Co", "Co", "Co", "Co", "Co", "Co", "Co"], "cell": [[7.0276, 0.0, 0.0], [0.0, 7.857096, -0.0], [-1.7569, -0.78571, 17.805987]], "positions": [[1.753147, 3.133728, 14.070207], [3.510207, 4.693011, 14.590036], [1.753363, 6.259583, 15.442981], [1.753302, 3.944539, 16.295298], [3.510115, 5.486709, 17.005949], [5.267083, -0.78548, 17.817278], [1.753352, 1.585137, 0.82262], [3.510165, 3.127307, 1.533271], [3.510104, 0.812263, 2.385587], [1.75326, 2.378835, 3.238532], [3.510319, 3.938118, 3.758361], [1.752694, 5.520577, 12.975297], [1.753119, 3.137698, 11.877654], [3.509909, 4.696283, 11.354159], [3.509965, 2.325697, 10.513047], [1.753144, 3.947771, 9.649158], [1.753283, 1.571649, 8.914284], [3.510322, 3.124075, 8.17941], [1.753502, 4.74615, 7.315522], [1.753558, 2.375563, 6.474409], [3.510348, 3.934149, 5.950914], [3.510773, 1.551269, 4.853271], [3.510047, 7.062276, 14.070207], [5.267107, 0.764463, 14.590036], [3.510263, 2.331036, 15.442981], [3.510202, 0.015991, 16.295298], [5.267015, 1.558161, 17.005949], [-0.003617, 3.143068, 17.817278], [3.510252, 5.513685, 0.82262], [5.267065, 7.055855, 1.533271], [5.267004, 4.740811, 2.385587], [3.51016, 6.307383, 3.238532], [5.267219, 0.00957, 3.758361], [3.509594, 1.59203, 12.975297], [3.510019, 7.066245, 11.877654], [5.266809, 0.767735, 11.354159], [5.266865, 6.254244, 10.513047], [3.510044, 0.019223, 9.649158], [3.510183, 5.500197, 8.914284], [5.267222, 7.052623, 8.17941], [3.510402, 0.817602, 7.315522], [3.510458, 6.304111, 6.474409], [5.267248, 0.005601, 5.950914], [5.267673, 5.479817, 4.853271], [5.266947, 3.133728, 14.070207], [-0.003593, 4.693011, 14.590036], [5.267163, 6.259583, 15.442981], [5.267102, 3.944539, 16.295298], [-0.003685, 5.486709, 17.005949], [1.753283, -0.78548, 17.817278], [5.267152, 1.585137, 0.82262], [-0.003635, 3.127307, 1.533271], [-0.003696, 0.812263, 2.385587], [5.26706, 2.378835, 3.238532], [-0.003481, 3.938118, 3.758361], [5.266494, 5.520577, 12.975297], [5.266919, 3.137698, 11.877654], [-0.003891, 4.696283, 11.354159], [-0.003835, 2.325697, 10.513047], [5.266944, 3.947771, 9.649158], [5.267083, 1.571649, 8.914284], [-0.003478, 3.124075, 8.17941], [5.267302, 4.74615, 7.315522], [5.267358, 2.375563, 6.474409], [-0.003452, 3.934149, 5.950914], [-0.003027, 1.551269, 4.853271], [-0.003753, 7.062276, 14.070207], [1.753307, 0.764463, 14.590036], [-0.003537, 2.331036, 15.442981], [-0.003598, 0.015991, 16.295298], [1.753215, 1.558161, 17.005949], [3.510183, 3.143068, 17.817278], [-0.003548, 5.513685, 0.82262], [1.753265, 7.055855, 1.533271], [1.753204, 4.740811, 2.385587], [-0.00364, 6.307383, 3.238532], [1.753419, 0.00957, 3.758361], [-0.004206, 1.59203, 12.975297], [-0.003781, 7.066245, 11.877654], [1.753009, 0.767735, 11.354159], [1.753065, 6.254244, 10.513047], [-0.003756, 0.019223, 9.649158], [-0.003617, 5.500197, 8.914284], [1.753422, 7.052623, 8.17941], [-0.003398, 0.817602, 7.315522], [-0.003342, 6.304111, 6.474409], [1.753448, 0.005601, 5.950914], [1.753873, 5.479817, 4.853271]]}, "relaxed_by_dft_angstrom": {"symbols": ["Co", "Co", "Co", "Co", "Co", "Co", "Co", "Co", "Co", "Co", "Co", "Co", "Co", "Co", "Co", "Co", "Co", "Co", "Co", "Co", "Co", "Co", "Co", "Co", "Co", "Co", "Co", "Co", "Co", "Co", "Co", "Co", "Co", "Co", "Co", "Co", "Co", "Co", "Co", "Co", "Co", "Co", "Co", "Co", "Co", "Co", "Co", "Co", "Co", "Co", "Co", "Co", "Co", "Co", "Co", "Co", "Co", "Co", "Co", "Co", "Co", "Co", "Co", "Co", "Co", "Co", "Co", "Co", "Co", "Co", "Co", "Co", "Co", "Co", "Co", "Co", "Co", "Co", "Co", "Co", "Co", "Co", "Co", "Co", "Co", "Co", "Co", "Co"], "cell": [[7.0276, 0.0, 0.0], [0.0, 7.857096, 0.0], [-1.7569, -0.78571, 17.805987]], "positions": [[1.753403, 3.126752, 14.063715], [3.510309, 4.68473, 14.605615], [1.753304, 6.254845, 15.459917], [1.75337, 3.94184, 16.287407], [3.510266, 5.491234, 17.007361], [5.267083, -0.78548, 17.817278], [1.753201, 1.580612, 0.821207], [3.510097, 3.130007, 1.541161], [3.510163, 0.817001, 2.368651], [1.753158, 2.387116, 3.222953], [3.510063, 3.945094, 3.764853], [1.753025, 5.52484, 12.976732], [1.752983, 3.131037, 11.879602], [3.509924, 4.687573, 11.351225], [3.509956, 2.321942, 10.498071], [1.753191, 3.946679, 9.653115], [1.753283, 1.571649, 8.914284], [3.510276, 3.125167, 8.175454], [1.753511, 4.749904, 7.330497], [1.753543, 2.384273, 6.477343], [3.510484, 3.940809, 5.948966], [3.510442, 1.547006, 4.851836], [3.510303, 7.0553, 14.063715], [5.267209, 0.756182, 14.605615], [3.510204, 2.326297, 15.459917], [3.51027, 0.013292, 16.287407], [5.267166, 1.562686, 17.007361], [-0.003617, 3.143068, 17.817278], [3.510101, 5.50916, 0.821207], [5.266997, 7.058555, 1.541161], [5.267063, 4.745549, 2.368651], [3.510058, 6.315664, 3.222953], [5.266963, 0.016546, 3.764853], [3.509925, 1.596292, 12.976732], [3.509883, 7.059585, 11.879602], [5.266824, 0.759025, 11.351225], [5.266856, 6.25049, 10.498071], [3.510091, 0.018131, 9.653115], [3.510183, 5.500197, 8.914284], [5.267176, 7.053715, 8.175454], [3.510411, 0.821356, 7.330497], [3.510443, 6.312821, 6.477343], [5.267384, 0.012261, 5.948966], [5.267342, 5.475554, 4.851836], [5.267203, 3.126752, 14.063715], [-0.003491, 4.68473, 14.605615], [5.267104, 6.254845, 15.459917], [5.26717, 3.94184, 16.287407], [-0.003534, 5.491234, 17.007361], [1.753283, -0.78548, 17.817278], [5.267001, 1.580612, 0.821207], [-0.003703, 3.130007, 1.541161], [-0.003637, 0.817001, 2.368651], [5.266958, 2.387116, 3.222953], [-0.003737, 3.945094, 3.764853], [5.266825, 5.52484, 12.976732], [5.266783, 3.131037, 11.879602], [-0.003876, 4.687573, 11.351225], [-0.003844, 2.321942, 10.498071], [5.266991, 3.946679, 9.653115], [5.267083, 1.571649, 8.914284], [-0.003524, 3.125167, 8.175454], [5.267311, 4.749904, 7.330497], [5.267343, 2.384273, 6.477343], [-0.003316, 3.940809, 5.948966], [-0.003358, 1.547006, 4.851836], [-0.003497, 7.0553, 14.063715], [1.753409, 0.756182, 14.605615], [-0.003596, 2.326297, 15.459917], [-0.00353, 0.013292, 16.287407], [1.753366, 1.562686, 17.007361], [3.510183, 3.143068, 17.817278], [-0.003699, 5.50916, 0.821207], [1.753197, 7.058555, 1.541161], [1.753263, 4.745549, 2.368651], [-0.003742, 6.315664, 3.222953], [1.753163, 0.016546, 3.764853], [-0.003875, 1.596292, 12.976732], [-0.003917, 7.059585, 11.879602], [1.753024, 0.759025, 11.351225], [1.753056, 6.25049, 10.498071], [-0.003709, 0.018131, 9.653115], [-0.003617, 5.500197, 8.914284], [1.753376, 7.053715, 8.175454], [-0.003389, 0.821356, 7.330497], [-0.003357, 6.312821, 6.477343], [1.753584, 0.012261, 5.948966], [1.753542, 5.475554, 4.851836]]}}, {"cell": "Σ5(210) tilt boundary with one Ni", "site": "in place of one Co, 0.0 Å from site 3, 12 neighbours at 2.53–2.61 Å and the next at 3.51, +0.8 µB", "energy_from_the_grain_eV": -0.188, "dft_version": "0.2.0", "k_mesh": [5, 4, 2], "energy_eV": -452280.21464632766, "stress_GPa": [[1.5692, -0.0104, 0.0351], [-0.0104, 3.3742, 0.0049], [0.0351, 0.0049, 0.3071]], "total_site_moment_bohr_magnetons": 170.78, "start_made_by": "relaxation in the learned potential PET-OMat", "start_angstrom": {"symbols": ["Co", "Co", "Co", "Co", "Co", "Co", "Co", "Co", "Co", "Co", "Co", "Co", "Co", "Co", "Co", "Co", "Co", "Co", "Co", "Co", "Co", "Co", "Co", "Co", "Co", "Co", "Co", "Co", "Co", "Co", "Co", "Co", "Co", "Co", "Co", "Co", "Co", "Co", "Co", "Co", "Co", "Co", "Co", "Co", "Co", "Co", "Co", "Co", "Co", "Co", "Co", "Co", "Co", "Co", "Co", "Co", "Co", "Co", "Co", "Co", "Co", "Co", "Co", "Co", "Co", "Co", "Co", "Co", "Co", "Co", "Co", "Co", "Co", "Co", "Co", "Co", "Co", "Ni", "Co", "Co", "Co", "Co", "Co", "Co", "Co", "Co", "Co", "Co"], "cell": [[7.0276, 0.0, 0.0], [0.0, 7.857096, 0.0], [-1.7569, -0.78571, 17.805987]], "positions": [[1.749388, 3.127627, 14.071678], [3.509678, 4.682277, 14.599707], [1.752946, 6.256069, 15.46699], [1.753129, 3.943193, 16.292244], [3.509863, 5.490941, 17.011205], [5.26703, -0.786563, 17.824731], [1.753035, 1.580887, 0.827015], [3.509525, 3.130108, 1.546752], [3.510026, 0.816716, 2.375032], [1.752668, 2.387781, 3.228145], [3.510449, 3.945643, 3.771264], [1.748122, 5.529146, 12.981961], [1.748896, 3.134146, 11.884421], [3.509543, 4.688751, 11.369224], [3.509896, 2.330074, 10.506416], [1.754076, 3.953543, 9.661049], [1.754507, 1.577245, 8.91954], [3.510682, 3.131256, 8.181761], [1.753611, 4.754662, 7.336974], [1.753404, 2.39039, 6.483101], [3.511234, 3.945936, 5.955502], [3.510848, 1.5499, 4.85712], [3.510338, 7.055014, 14.069558], [5.259049, 0.758453, 14.616674], [3.5099, 2.329317, 15.463712], [3.509915, 0.014312, 16.292661], [5.266396, 1.562055, 17.013663], [-0.004041, 3.14212, 17.82176], [3.509595, 5.508311, 0.826896], [5.266377, 7.058047, 1.546597], [5.266583, 4.744752, 2.373987], [3.510049, 6.316208, 3.228364], [5.2675, 0.017231, 3.771103], [3.510295, 1.600115, 12.981618], [3.510496, 7.062869, 11.88617], [5.259748, 0.76504, 11.350405], [5.266306, 6.256648, 10.502502], [3.510418, 0.024867, 9.659777], [3.510262, 5.506392, 8.921436], [5.267568, 7.059023, 8.180151], [3.510623, 0.826766, 7.33745], [3.509959, 6.318256, 6.481937], [5.267994, 0.017835, 5.955174], [5.268091, 5.479242, 4.856885], [5.270685, 3.128077, 14.071634], [-0.003749, 4.692636, 14.61559], [5.266986, 6.255869, 15.467039], [5.266809, 3.943204, 16.292297], [-0.003783, 5.4913, 17.015114], [1.752678, -0.786253, 17.824626], [5.266554, 1.580418, 0.826203], [-0.003798, 3.130172, 1.547138], [-0.003859, 0.816754, 2.374271], [5.266752, 2.387368, 3.226957], [-0.004265, 3.946386, 3.771413], [5.271721, 5.528435, 12.981975], [5.271479, 3.134154, 11.884172], [-0.003962, 4.698669, 11.352246], [-0.003842, 2.324603, 10.504286], [5.266713, 3.953873, 9.661083], [5.266452, 1.577196, 8.919794], [-0.003155, 3.131275, 8.184448], [5.267484, 4.755058, 7.336931], [5.267051, 2.389925, 6.483652], [-0.003205, 3.944959, 5.95537], [-0.003372, 1.550609, 4.856769], [-0.003779, 7.059134, 14.070774], [1.76088, 0.758195, 14.616203], [-0.004163, 2.324227, 15.463728], [-0.003856, 0.011952, 16.297002], [1.753397, 1.561937, 17.013227], [3.509766, 3.142445, 17.823538], [-0.003887, 5.508233, 0.826903], [1.753118, 7.058764, 1.54724], [1.753213, 4.745353, 2.374985], [-0.004368, 6.316036, 3.225939], [1.752652, 0.017071, 3.771183], [-0.003439, 1.587648, 12.981984], [-0.003754, 7.06464, 11.883724], [1.759648, 0.76477, 11.350911], [1.753937, 6.256629, 10.502692], [-0.003203, 0.022176, 9.655148], [-0.003163, 5.506777, 8.918012], [1.753827, 7.059063, 8.179942], [-0.003141, 0.827789, 7.336824], [-0.003225, 6.318495, 6.483223], [1.75391, 0.018442, 5.95509], [1.753139, 5.478395, 4.856608]]}, "relaxed_by_dft_angstrom": {"symbols": ["Co", "Co", "Co", "Co", "Co", "Co", "Co", "Co", "Co", "Co", "Co", "Co", "Co", "Co", "Co", "Co", "Co", "Co", "Co", "Co", "Co", "Co", "Co", "Co", "Co", "Co", "Co", "Co", "Co", "Co", "Co", "Co", "Co", "Co", "Co", "Co", "Co", "Co", "Co", "Co", "Co", "Co", "Co", "Co", "Co", "Co", "Co", "Co", "Co", "Co", "Co", "Co", "Co", "Co", "Co", "Co", "Co", "Co", "Co", "Co", "Co", "Co", "Co", "Co", "Co", "Co", "Co", "Co", "Co", "Co", "Co", "Co", "Co", "Co", "Co", "Co", "Co", "Ni", "Co", "Co", "Co", "Co", "Co", "Co", "Co", "Co", "Co", "Co"], "cell": [[7.0276, 0.0, 0.0], [0.0, 7.857096, 0.0], [-1.7569, -0.78571, 17.805987]], "positions": [[1.752163, 3.135168, 14.069643], [3.510322, 4.689951, 14.609389], [1.750617, 6.257142, 15.463546], [1.750005, 3.941622, 16.292156], [3.510149, 5.490179, 17.010501], [5.267154, -0.784423, 17.823191], [1.753036, 1.584204, 0.827704], [3.50968, 3.130211, 1.5414], [3.50983, 0.817733, 2.376831], [1.752844, 2.38615, 3.230457], [3.510213, 3.941178, 3.770425], [1.746558, 5.537059, 12.982301], [1.74791, 3.138764, 11.884532], [3.509981, 4.694912, 11.358711], [3.50995, 2.326183, 10.514711], [1.750783, 3.950616, 9.661039], [1.752968, 1.574636, 8.927336], [3.510354, 3.130617, 8.186233], [1.754342, 4.755162, 7.339071], [1.754011, 2.387904, 6.488438], [3.510074, 3.944108, 5.956183], [3.510398, 1.548196, 4.858194], [3.51013, 7.05645, 14.067991], [5.258631, 0.75835, 14.594285], [3.51017, 2.326351, 15.455206], [3.510189, 0.011642, 16.297581], [5.268989, 1.560747, 17.006823], [-0.003701, 3.142745, 17.818049], [3.509967, 5.510519, 0.824383], [5.267091, 7.058132, 1.545313], [5.267414, 4.744389, 2.374476], [3.509967, 6.313322, 3.227825], [5.266181, 0.013428, 3.770182], [3.509848, 1.611853, 12.982705], [3.509798, 7.062535, 11.886905], [5.258217, 0.763944, 11.372075], [5.269756, 6.256659, 10.505798], [3.510108, 0.020292, 9.655747], [3.510273, 5.505411, 8.923526], [5.26694, 7.06013, 8.181838], [3.510532, 0.827256, 7.339153], [3.510236, 6.316841, 6.480003], [5.26757, 0.017395, 5.954628], [5.266886, 5.475814, 4.856174], [5.26834, 3.135008, 14.069684], [-0.003498, 4.693156, 14.610417], [5.269667, 6.25717, 15.463447], [5.270394, 3.941739, 16.292091], [-0.003647, 5.48814, 17.014567], [1.753079, -0.784454, 17.82321], [5.267137, 1.582906, 0.824339], [-0.003398, 3.130252, 1.541722], [-0.003618, 0.817328, 2.377266], [5.267081, 2.386631, 3.227771], [-0.004066, 3.94093, 3.772271], [5.273378, 5.537041, 12.98238], [5.271648, 3.138739, 11.884553], [-0.003925, 4.701156, 11.353643], [-0.003816, 2.308711, 10.53114], [5.269325, 3.950689, 9.660982], [5.267337, 1.57467, 8.927367], [-0.003678, 3.128736, 8.187813], [5.266438, 4.75522, 7.338342], [5.266958, 2.38813, 6.487941], [-0.003024, 3.944666, 5.958379], [-0.003481, 1.547643, 4.85801], [-0.003555, 7.073835, 14.075194], [1.761862, 0.758474, 14.594619], [-0.003554, 2.309123, 15.432754], [-0.003638, 0.014119, 16.300301], [1.751241, 1.560733, 17.006849], [3.510176, 3.143369, 17.818527], [-0.003622, 5.510597, 0.82437], [1.753001, 7.05934, 1.544583], [1.752633, 4.744043, 2.372465], [-0.003854, 6.313811, 3.228955], [1.753741, 0.012357, 3.770855], [-0.003818, 1.585506, 12.984416], [-0.004033, 7.080383, 11.883299], [1.761631, 0.763915, 11.371966], [1.750088, 6.256607, 10.505739], [-0.003763, 0.020064, 9.653981], [-0.003763, 5.503839, 8.918272], [1.753552, 7.060186, 8.181932], [-0.003578, 0.828741, 7.33746], [-0.003116, 6.317363, 6.480442], [1.753252, 0.017941, 5.955078], [1.753816, 5.47543, 4.856147]]}}, {"cell": "Σ5(210) tilt boundary with one Ni", "site": "in place of one Co, 0.1 Å from site 2, 11 neighbours at 2.41–2.55 Å and the next at 3.30, +0.7 µB", "energy_from_the_grain_eV": -0.109, "dft_version": "0.2.0", "k_mesh": [5, 4, 2], "energy_eV": -452280.1356673744, "stress_GPa": [[1.683, -0.0103, 0.0352], [-0.0103, 3.2743, 0.0747], [0.0352, 0.0747, 0.2919]], "total_site_moment_bohr_magnetons": 170.73, "start_made_by": "relaxation in the learned potential PET-OMat", "start_angstrom": {"symbols": ["Co", "Co", "Co", "Co", "Co", "Co", "Co", "Co", "Co", "Co", "Co", "Co", "Co", "Co", "Co", "Co", "Co", "Co", "Co", "Co", "Co", "Co", "Co", "Co", "Co", "Co", "Co", "Co", "Co", "Co", "Co", "Co", "Co", "Co", "Co", "Co", "Co", "Co", "Co", "Co", "Co", "Co", "Co", "Co", "Co", "Co", "Co", "Co", "Co", "Co", "Co", "Co", "Co", "Co", "Co", "Co", "Co", "Ni", "Co", "Co", "Co", "Co", "Co", "Co", "Co", "Co", "Co", "Co", "Co", "Co", "Co", "Co", "Co", "Co", "Co", "Co", "Co", "Co", "Co", "Co", "Co", "Co", "Co", "Co", "Co", "Co", "Co", "Co"], "cell": [[7.0276, 0.0, 0.0], [0.0, 7.857096, 0.0], [-1.7569, -0.78571, 17.805987]], "positions": [[1.749649, 3.123754, 14.070085], [3.509862, 4.684308, 14.596554], [1.754033, 6.252297, 15.464509], [1.754881, 3.938969, 16.292873], [3.509971, 5.488069, 17.011831], [5.266485, -0.788951, 17.823726], [1.753128, 1.577755, 0.826933], [3.509599, 3.127435, 1.547222], [3.510163, 0.814081, 2.37548], [1.752805, 2.385367, 3.227588], [3.510094, 3.944095, 3.771497], [1.744131, 5.524007, 12.98344], [1.743224, 3.132962, 11.88544], [3.509198, 4.69169, 11.368821], [3.509894, 2.333009, 10.512097], [1.759347, 3.956589, 9.658646], [1.754205, 1.582026, 8.919121], [3.510693, 3.134011, 8.18266], [1.754957, 4.758917, 7.334561], [1.752489, 2.393074, 6.48327], [3.511195, 3.947861, 5.955672], [3.510651, 1.549544, 4.857897], [3.510381, 7.053688, 14.06979], [5.266299, 0.754408, 14.612328], [3.510174, 2.325014, 15.464844], [3.51, 0.011109, 16.293547], [5.26628, 1.55999, 17.013711], [-0.004022, 3.139998, 17.823452], [3.509929, 5.506217, 0.826912], [5.26631, 7.055914, 1.546656], [5.266752, 4.742288, 2.374509], [3.509999, 6.314225, 3.228167], [5.267827, 0.014945, 3.772274], [3.510162, 1.604893, 12.980509], [3.51039, 7.06385, 11.888745], [5.267054, 0.765874, 11.356908], [5.25841, 6.260476, 10.504406], [3.510163, 0.030942, 9.661569], [3.510051, 5.510819, 8.917914], [5.265448, 7.064903, 8.183216], [3.510511, 0.830342, 7.338269], [3.509931, 6.322308, 6.480096], [5.268971, 0.020074, 5.956776], [5.268759, 5.47962, 4.857176], [5.270939, 3.124044, 14.069919], [-0.003669, 4.683293, 14.623605], [5.266202, 6.252264, 15.464598], [5.265194, 3.938842, 16.292694], [-0.003725, 5.488069, 17.013975], [1.753242, -0.788712, 17.823625], [5.266589, 1.577756, 0.827781], [-0.003753, 3.127525, 1.547648], [-0.003845, 0.814231, 2.374744], [5.266668, 2.385429, 3.22758], [-0.003776, 3.944195, 3.772138], [5.275699, 5.524064, 12.983787], [5.27705, 3.133175, 11.885003], [-0.003971, 4.707102, 11.322825], [-0.003819, 2.328001, 10.504472], [5.261304, 3.957133, 9.658909], [5.266684, 1.581996, 8.919384], [-0.003325, 3.136672, 8.184595], [5.265883, 4.759441, 7.334513], [5.267861, 2.392394, 6.483751], [-0.00338, 3.948851, 5.956644], [-0.003191, 1.55113, 4.858116], [-0.003497, 7.055687, 14.06893], [1.753791, 0.754354, 14.612065], [-0.003781, 2.322044, 15.46719], [-0.003859, 0.009318, 16.294192], [1.753854, 1.559794, 17.0134], [3.509853, 3.139496, 17.823981], [-0.004088, 5.506161, 0.826655], [1.753263, 7.056313, 1.547482], [1.753177, 4.742804, 2.374682], [-0.00423, 6.31363, 3.224486], [1.752488, 0.014781, 3.772171], [-0.003756, 1.589877, 12.984811], [-0.00387, 7.067022, 11.883543], [1.752052, 0.765672, 11.357097], [1.761547, 6.260736, 10.504547], [-0.003317, 0.027071, 9.658561], [-0.003406, 5.512878, 8.91149], [1.755555, 7.064817, 8.182711], [-0.003204, 0.831215, 7.339692], [-0.003244, 6.322306, 6.48469], [1.752812, 0.020802, 5.956586], [1.752431, 5.47901, 4.857227]]}, "relaxed_by_dft_angstrom": {"symbols": ["Co", "Co", "Co", "Co", "Co", "Co", "Co", "Co", "Co", "Co", "Co", "Co", "Co", "Co", "Co", "Co", "Co", "Co", "Co", "Co", "Co", "Co", "Co", "Co", "Co", "Co", "Co", "Co", "Co", "Co", "Co", "Co", "Co", "Co", "Co", "Co", "Co", "Co", "Co", "Co", "Co", "Co", "Co", "Co", "Co", "Co", "Co", "Co", "Co", "Co", "Co", "Co", "Co", "Co", "Co", "Co", "Co", "Ni", "Co", "Co", "Co", "Co", "Co", "Co", "Co", "Co", "Co", "Co", "Co", "Co", "Co", "Co", "Co", "Co", "Co", "Co", "Co", "Co", "Co", "Co", "Co", "Co", "Co", "Co", "Co", "Co", "Co", "Co"], "cell": [[7.0276, 0.0, 0.0], [0.0, 7.857096, 0.0], [-1.7569, -0.78571, 17.805987]], "positions": [[1.751411, 3.120732, 14.074554], [3.510269, 4.683127, 14.589816], [1.752246, 6.249032, 15.456468], [1.754753, 3.93866, 16.29448], [3.510199, 5.486491, 17.009534], [5.267187, -0.788448, 17.820338], [1.753105, 1.579528, 0.824646], [3.510002, 3.129213, 1.544896], [3.510009, 0.814938, 2.374644], [1.75338, 2.3852, 3.227846], [3.50983, 3.940648, 3.772624], [1.748471, 5.517621, 12.977138], [1.739962, 3.140594, 11.888653], [3.509976, 4.692454, 11.371652], [3.510031, 2.331623, 10.518324], [1.757259, 3.957527, 9.661024], [1.754247, 1.582564, 8.925028], [3.51024, 3.135778, 8.185643], [1.75373, 4.762526, 7.337341], [1.751827, 2.393447, 6.490819], [3.510394, 3.9486, 5.959031], [3.510374, 1.550007, 4.858333], [3.510037, 7.05434, 14.068706], [5.266701, 0.752061, 14.607995], [3.510127, 2.320937, 15.465555], [3.510185, 0.008008, 16.293923], [5.266966, 1.557688, 17.013699], [-0.003639, 3.141618, 17.821976], [3.510078, 5.508832, 0.82644], [5.267366, 7.057116, 1.542979], [5.267035, 4.744196, 2.377217], [3.509969, 6.313811, 3.22827], [5.266748, 0.012829, 3.770952], [3.509847, 1.609949, 12.983761], [3.509768, 7.061424, 11.8848], [5.270521, 0.765232, 11.365687], [5.257549, 6.255068, 10.508634], [3.510125, 0.035279, 9.66334], [3.510164, 5.51305, 8.915144], [5.263871, 7.068601, 8.183994], [3.510436, 0.833742, 7.341013], [3.510526, 6.322931, 6.482719], [5.267409, 0.02173, 5.956289], [5.266346, 5.477562, 4.857221], [5.268954, 3.120678, 14.074641], [-0.003576, 4.68277, 14.611321], [5.267963, 6.249063, 15.456292], [5.265577, 3.938784, 16.294642], [-0.003748, 5.486495, 17.011126], [1.75306, -0.788706, 17.820488], [5.267034, 1.579788, 0.82574], [-0.003717, 3.128899, 1.544603], [-0.003815, 0.815181, 2.375307], [5.266556, 2.385129, 3.227669], [-0.00368, 3.940385, 3.772793], [5.271473, 5.517801, 12.977137], [5.279839, 3.140719, 11.88878], [-0.003804, 4.70195, 11.30642], [-0.003839, 2.336127, 10.506895], [5.262801, 3.957488, 9.661028], [5.266065, 1.582592, 8.925043], [-0.003568, 3.134923, 8.184002], [5.267023, 4.762527, 7.337421], [5.269131, 2.393703, 6.490641], [-0.003337, 3.952532, 5.958456], [-0.003429, 1.551797, 4.857564], [-0.003481, 7.057106, 14.059128], [1.753836, 0.752244, 14.608588], [-0.003654, 2.321501, 15.465547], [-0.003617, 0.008122, 16.291712], [1.75326, 1.557664, 17.013843], [3.510129, 3.141311, 17.823557], [-0.003722, 5.508823, 0.826645], [1.752734, 7.05708, 1.544634], [1.753018, 4.744225, 2.376719], [-0.003852, 6.314597, 3.230528], [1.753137, 0.013446, 3.771223], [-0.003741, 1.591371, 12.990348], [-0.003987, 7.052465, 11.872414], [1.749329, 0.765229, 11.365431], [1.762318, 6.255052, 10.50862], [-0.003754, 0.028716, 9.654667], [-0.003628, 5.513228, 8.922438], [1.756623, 7.068624, 8.184151], [-0.00347, 0.832615, 7.340816], [-0.003407, 6.324059, 6.482527], [1.75345, 0.021486, 5.956519], [1.754345, 5.477997, 4.85698]]}}, {"cell": "Σ5(210) tilt boundary with one Ni", "site": "in place of one Co, 0.0 Å from site 5, 12 neighbours at 2.37–2.53 Å and the next at 3.45, +0.8 µB", "energy_from_the_grain_eV": -0.087, "dft_version": "0.2.0", "k_mesh": [5, 4, 2], "energy_eV": -452280.11437628686, "stress_GPa": [[1.7032, -0.0107, 0.0346], [-0.0107, 3.2617, 0.0224], [0.0346, 0.0224, 0.2133]], "total_site_moment_bohr_magnetons": 170.84, "start_made_by": "relaxation in the learned potential PET-OMat", "start_angstrom": {"symbols": ["Co", "Co", "Co", "Co", "Co", "Co", "Co", "Co", "Co", "Co", "Co", "Co", "Co", "Co", "Co", "Co", "Co", "Co", "Co", "Co", "Co", "Co", "Co", "Co", "Co", "Ni", "Co", "Co", "Co", "Co", "Co", "Co", "Co", "Co", "Co", "Co", "Co", "Co", "Co", "Co", "Co", "Co", "Co", "Co", "Co", "Co", "Co", "Co", "Co", "Co", "Co", "Co", "Co", "Co", "Co", "Co", "Co", "Co", "Co", "Co", "Co", "Co", "Co", "Co", "Co", "Co", "Co", "Co", "Co", "Co", "Co", "Co", "Co", "Co", "Co", "Co", "Co", "Co", "Co", "Co", "Co", "Co", "Co", "Co", "Co", "Co", "Co", "Co"], "cell": [[7.0276, 0.0, 0.0], [0.0, 7.857096, 0.0], [-1.7569, -0.78571, 17.805987]], "positions": [[1.753267, 3.1292, 14.068329], [3.509971, 4.688337, 14.611248], [1.756155, 6.25887, 15.464082], [1.75333, 3.945914, 16.292048], [3.509685, 5.487856, 17.016966], [5.270102, -0.78494, 17.827209], [1.7529, 1.583198, 0.825726], [3.50872, 3.132818, 1.54697], [3.50864, 0.817989, 2.37626], [1.752647, 2.388891, 3.228485], [3.510467, 3.94709, 3.770868], [1.754112, 5.526904, 12.982853], [1.752791, 3.130208, 11.884853], [3.509682, 4.686727, 11.359061], [3.510111, 2.324049, 10.502638], [1.753437, 3.949613, 9.659617], [1.753242, 1.57568, 8.919399], [3.510588, 3.129135, 8.181568], [1.753968, 4.753446, 7.336665], [1.753365, 2.389004, 6.48213], [3.511553, 3.944421, 5.955047], [3.510908, 1.549787, 4.856769], [3.510269, 7.060042, 14.057694], [5.266704, 0.761368, 14.615513], [3.509915, 2.334413, 15.463997], [3.509113, 0.014122, 16.29001], [5.269007, 1.568659, 17.015705], [-0.004102, 3.144821, 17.822576], [3.510163, 5.510311, 0.827275], [5.266458, 7.061756, 1.546172], [5.266631, 4.746375, 2.373049], [3.511158, 6.317461, 3.228156], [5.267622, 0.019229, 3.771308], [3.510137, 1.601384, 12.981653], [3.510418, 7.05836, 11.881631], [5.26534, 0.760198, 11.355725], [5.267855, 6.251804, 10.503572], [3.510451, 0.022321, 9.655692], [3.510262, 5.504009, 8.920225], [5.26783, 7.057443, 8.181721], [3.510485, 0.825225, 7.336006], [3.509826, 6.316997, 6.482238], [5.268284, 0.015775, 5.955473], [5.268099, 5.479471, 4.856334], [5.267225, 3.129447, 14.068154], [-0.003773, 4.688751, 14.611508], [5.26383, 6.258816, 15.463851], [5.26656, 3.945651, 16.291954], [-0.003901, 5.492949, 17.012524], [1.749093, -0.784725, 17.827485], [5.26624, 1.582982, 0.83541], [-0.003088, 3.132842, 1.547092], [-0.002519, 0.818039, 2.375312], [5.266732, 2.389219, 3.225375], [-0.004259, 3.94731, 3.771022], [5.266004, 5.526877, 12.982869], [5.26802, 3.130204, 11.884555], [-0.003964, 4.6898, 11.359185], [-0.003577, 2.322831, 10.504882], [5.267423, 3.949901, 9.659573], [5.267835, 1.575609, 8.919698], [-0.003097, 3.129257, 8.181907], [5.267061, 4.75409, 7.336609], [5.267063, 2.387967, 6.483839], [-0.003554, 3.944474, 5.955371], [-0.00347, 1.55075, 4.856798], [-0.003588, 7.058927, 14.071403], [1.753202, 0.761318, 14.615848], [-0.003871, 2.330976, 15.468034], [-0.004058, 0.015661, 16.291808], [1.750503, 1.568839, 17.015696], [3.509824, 3.143003, 17.823761], [-0.004374, 5.510186, 0.827167], [1.75298, 7.061725, 1.543994], [1.753136, 4.747381, 2.373531], [-0.005447, 6.317032, 3.225812], [1.752552, 0.016368, 3.771013], [-0.003492, 1.593299, 12.986246], [-0.003448, 7.061633, 11.886044], [1.754211, 0.760177, 11.3556], [1.752523, 6.251724, 10.503632], [-0.003267, 0.020696, 9.659442], [-0.003084, 5.503701, 8.919794], [1.753541, 7.05744, 8.181292], [-0.002983, 0.825468, 7.336696], [-0.003107, 6.31661, 6.483904], [1.753593, 0.016728, 5.955119], [1.753059, 5.47777, 4.856867]]}, "relaxed_by_dft_angstrom": {"symbols": ["Co", "Co", "Co", "Co", "Co", "Co", "Co", "Co", "Co", "Co", "Co", "Co", "Co", "Co", "Co", "Co", "Co", "Co", "Co", "Co", "Co", "Co", "Co", "Co", "Co", "Ni", "Co", "Co", "Co", "Co", "Co", "Co", "Co", "Co", "Co", "Co", "Co", "Co", "Co", "Co", "Co", "Co", "Co", "Co", "Co", "Co", "Co", "Co", "Co", "Co", "Co", "Co", "Co", "Co", "Co", "Co", "Co", "Co", "Co", "Co", "Co", "Co", "Co", "Co", "Co", "Co", "Co", "Co", "Co", "Co", "Co", "Co", "Co", "Co", "Co", "Co", "Co", "Co", "Co", "Co", "Co", "Co", "Co", "Co", "Co", "Co", "Co", "Co"], "cell": [[7.0276, 0.0, 0.0], [0.0, 7.857096, 0.0], [-1.7569, -0.78571, 17.805987]], "positions": [[1.75141, 3.12461, 14.071543], [3.510229, 4.678781, 14.601563], [1.759432, 6.261252, 15.468295], [1.753327, 3.944506, 16.292311], [3.510141, 5.491956, 17.014646], [5.265308, -0.781009, 17.823029], [1.753129, 1.588041, 0.827533], [3.508819, 3.136089, 1.542706], [3.508097, 0.82084, 2.376242], [1.752977, 2.390598, 3.229165], [3.510585, 3.945875, 3.768877], [1.753004, 5.527137, 12.98392], [1.755202, 3.136952, 11.887482], [3.509978, 4.69144, 11.354247], [3.50998, 2.326402, 10.501233], [1.752321, 3.948954, 9.65838], [1.752644, 1.574756, 8.919577], [3.510645, 3.129586, 8.181038], [1.753304, 4.752832, 7.337207], [1.753536, 2.386435, 6.483061], [3.510107, 3.943658, 5.953548], [3.50983, 1.548712, 4.856553], [3.510023, 7.046881, 14.06889], [5.262201, 0.75328, 14.622153], [3.51014, 2.320726, 15.460793], [3.510202, 0.013792, 16.293725], [5.261872, 1.562993, 17.010507], [-0.00369, 3.146831, 17.819149], [3.50841, 5.513995, 0.825609], [5.266927, 7.06064, 1.544975], [5.266945, 4.750096, 2.372565], [3.511267, 6.318128, 3.226625], [5.266859, 0.019752, 3.767384], [3.50991, 1.606747, 12.98102], [3.509863, 7.062101, 11.888835], [5.264775, 0.76379, 11.357579], [5.267775, 6.254286, 10.507495], [3.510136, 0.02062, 9.660028], [3.510278, 5.503483, 8.92138], [5.267334, 7.05783, 8.182602], [3.51079, 0.824648, 7.335927], [3.510089, 6.314852, 6.484308], [5.267036, 0.013429, 5.95292], [5.267351, 5.478863, 4.856782], [5.268977, 3.124547, 14.071472], [-0.003532, 4.68292, 14.600704], [5.260738, 6.261234, 15.468151], [5.266973, 3.944594, 16.292318], [-0.00371, 5.491518, 17.009755], [1.754952, -0.781008, 17.823059], [5.266994, 1.58547, 0.828386], [-0.002592, 3.136088, 1.54267], [-0.001958, 0.820765, 2.376131], [5.266881, 2.391586, 3.228545], [-0.004491, 3.945895, 3.768981], [5.266872, 5.527221, 12.984011], [5.264548, 3.13703, 11.887374], [-0.003856, 4.691198, 11.35828], [-0.003801, 2.325432, 10.507021], [5.267832, 3.949204, 9.658211], [5.267746, 1.574732, 8.919825], [-0.003892, 3.128884, 8.182059], [5.267547, 4.75338, 7.335913], [5.267499, 2.386871, 6.48183], [-0.002987, 3.943219, 5.953805], [-0.002887, 1.548366, 4.856546], [-0.003561, 7.054323, 14.080959], [1.75822, 0.753336, 14.622289], [-0.0037, 2.325562, 15.464827], [-0.003692, 0.018817, 16.296738], [1.758296, 1.563002, 17.010496], [3.510078, 3.148857, 17.825312], [-0.002152, 5.514, 0.825688], [1.753073, 7.064818, 1.538276], [1.753079, 4.750312, 2.371978], [-0.005195, 6.318383, 3.226922], [1.753012, 0.015222, 3.768285], [-0.003785, 1.595919, 12.984507], [-0.003924, 7.067317, 11.89263], [1.755139, 0.763759, 11.357518], [1.752213, 6.254245, 10.507537], [-0.00376, 0.020691, 9.660625], [-0.003676, 5.503518, 8.921206], [1.753212, 7.058022, 8.182698], [-0.003767, 0.824255, 7.335784], [-0.002856, 6.31527, 6.484023], [1.753871, 0.013959, 5.953708], [1.753384, 5.476546, 4.857733]]}}, {"cell": "Σ5(210) tilt boundary with one Ni", "site": "interstitial, 11 neighbours at 2.21–2.75 Å and the next at 3.53, +0.8 µB", "energy_from_the_grain_eV": 0.159, "dft_version": "0.2.0", "k_mesh": [5, 4, 2], "energy_eV": -457411.3493213561, "stress_GPa": [[-0.4768, -0.0133, 0.0268], [-0.0133, 1.1237, -0.0287], [0.0268, -0.0287, -2.301]], "total_site_moment_bohr_magnetons": 172.29, "start_made_by": "relaxation in the learned potential PET-OMat", "start_angstrom": {"symbols": ["Co", "Co", "Co", "Co", "Co", "Co", "Co", "Co", "Co", "Co", "Co", "Co", "Co", "Co", "Co", "Co", "Co", "Co", "Co", "Co", "Co", "Co", "Co", "Co", "Co", "Co", "Co", "Co", "Co", "Co", "Co", "Co", "Co", "Co", "Co", "Co", "Co", "Co", "Co", "Co", "Co", "Co", "Co", "Co", "Co", "Co", "Co", "Co", "Co", "Co", "Co", "Co", "Co", "Co", "Co", "Co", "Co", "Co", "Co", "Co", "Co", "Co", "Co", "Co", "Co", "Co", "Co", "Co", "Co", "Co", "Co", "Co", "Co", "Co", "Co", "Co", "Co", "Co", "Co", "Co", "Co", "Co", "Co", "Co", "Co", "Co", "Co", "Co", "Ni"], "cell": [[7.0276, 0.0, 0.0], [0.0, 7.857096, 0.0], [-1.7569, -0.78571, 17.805987]], "positions": [[1.756969, 3.108376, 14.064656], [3.514811, 4.659982, 14.596368], [1.762497, 6.230336, 15.443792], [1.754459, 3.930252, 16.277049], [3.516272, 5.476132, 16.995847], [5.273824, -0.799255, 17.778513], [1.759342, 1.545884, 0.700886], [3.526044, 3.133947, 1.493535], [3.525895, 0.800352, 2.308444], [1.759353, 2.29146, 2.932441], [3.695296, 3.980127, 3.741642], [1.762552, 5.509213, 12.980877], [1.760377, 3.122239, 11.888638], [3.513475, 4.676364, 11.372102], [3.526274, 2.310879, 10.548977], [1.76002, 3.947761, 9.664146], [1.760411, 1.538412, 9.059686], [3.530153, 3.134811, 8.237333], [1.759509, 4.725311, 7.27022], [1.759895, 2.292061, 6.791874], [3.696236, 3.981102, 5.988204], [3.523071, 1.600673, 4.858684], [3.517997, 7.028418, 14.064351], [5.275566, 0.729788, 14.580957], [3.511553, 2.302026, 15.439422], [3.515928, -0.005398, 16.260671], [5.26938, 1.551084, 16.969816], [0.003941, 3.137152, 17.818207], [3.482634, 5.509694, 0.804939], [5.273813, 7.070855, 1.50599], [5.273832, 4.791425, 2.237481], [3.52508, 6.346504, 3.179306], [5.273841, 0.039182, 3.761656], [3.524346, 1.587071, 12.994882], [3.528233, 7.033422, 11.897539], [5.273243, 0.744342, 11.403216], [5.272701, 6.237304, 10.510986], [3.518877, 0.011497, 9.703199], [3.486355, 5.506711, 8.940132], [5.274305, 7.074384, 8.218209], [3.527427, 0.80988, 7.40199], [3.522509, 6.349191, 6.531199], [5.273975, 0.038815, 5.961542], [5.274551, 5.553905, 4.859598], [5.277398, 3.105726, 14.087792], [0.00551, 4.662506, 14.592825], [5.271498, 6.228306, 15.443201], [5.279767, 3.933123, 16.284933], [0.003948, 5.485439, 16.986905], [1.760089, -0.79942, 17.779901], [5.274415, 1.578872, 0.762336], [-0.00592, 3.134272, 1.492708], [-0.005772, 0.79966, 2.308388], [5.273805, 2.343276, 3.112747], [-0.173907, 3.979954, 3.740626], [5.271609, 5.500149, 12.98246], [5.273909, 3.124887, 11.920424], [0.005699, 4.676827, 11.374641], [-0.006127, 2.310584, 10.550529], [5.274368, 3.950618, 9.716466], [5.274228, 1.572452, 8.988292], [-0.009225, 3.134574, 8.238166], [5.274856, 4.806289, 7.471632], [5.273411, 2.34338, 6.601066], [-0.175578, 3.978698, 5.987465], [-0.001043, 1.599667, 4.858274], [0.002456, 7.019576, 14.055712], [1.758324, 0.732131, 14.570001], [0.008656, 2.307161, 15.460745], [0.004444, -0.009169, 16.235607], [1.764741, 1.549505, 16.972429], [3.51616, 3.141555, 17.770072], [0.037733, 5.510703, 0.808361], [1.7602, 7.051986, 1.537784], [1.760976, 4.717302, 2.44869], [-0.004356, 6.347045, 3.181681], [1.76077, 0.059197, 3.758437], [-0.004066, 1.585824, 12.999041], [-0.00777, 7.033295, 11.891964], [1.759885, 0.730998, 11.450324], [1.761025, 6.24809, 10.52583], [0.001749, 0.012626, 9.700959], [0.034038, 5.507163, 8.941356], [1.760245, 7.052445, 8.190422], [-0.007129, 0.810208, 7.400245], [-0.002132, 6.349079, 6.530019], [1.761054, 0.061563, 5.968752], [1.762692, 5.701922, 4.859782], [1.760818, 3.393403, 4.867446]]}, "relaxed_by_dft_angstrom": {"symbols": ["Co", "Co", "Co", "Co", "Co", "Co", "Co", "Co", "Co", "Co", "Co", "Co", "Co", "Co", "Co", "Co", "Co", "Co", "Co", "Co", "Co", "Co", "Co", "Co", "Co", "Co", "Co", "Co", "Co", "Co", "Co", "Co", "Co", "Co", "Co", "Co", "Co", "Co", "Co", "Co", "Co", "Co", "Co", "Co", "Co", "Co", "Co", "Co", "Co", "Co", "Co", "Co", "Co", "Co", "Co", "Co", "Co", "Co", "Co", "Co", "Co", "Co", "Co", "Co", "Co", "Co", "Co", "Co", "Co", "Co", "Co", "Co", "Co", "Co", "Co", "Co", "Co", "Co", "Co", "Co", "Co", "Co", "Co", "Co", "Co", "Co", "Co", "Co", "Ni"], "cell": [[7.0276, 0.0, 0.0], [0.0, 7.857096, 0.0], [-1.7569, -0.78571, 17.805987]], "positions": [[1.756072, 3.106691, 14.069451], [3.515511, 4.660026, 14.590058], [1.76215, 6.228353, 15.441925], [1.757211, 3.930059, 16.281899], [3.51706, 5.476487, 16.998275], [5.275588, -0.797552, 17.780602], [1.760078, 1.556663, 0.718149], [3.530205, 3.132439, 1.492619], [3.524736, 0.804644, 2.315253], [1.759539, 2.307811, 2.963666], [3.688671, 3.974447, 3.733182], [1.760381, 5.505674, 12.980417], [1.761409, 3.119541, 11.890174], [3.515835, 4.672338, 11.372054], [3.522112, 2.3082, 10.54698], [1.759604, 3.943864, 9.661747], [1.759837, 1.540467, 9.046601], [3.535195, 3.126638, 8.240566], [1.760235, 4.722642, 7.264193], [1.760763, 2.300965, 6.77636], [3.697216, 3.968571, 5.992925], [3.535934, 1.590711, 4.858165], [3.515319, 7.02978, 14.064401], [5.277183, 0.726015, 14.575335], [3.515168, 2.300497, 15.435158], [3.517247, -0.004855, 16.262123], [5.271565, 1.547609, 16.973698], [0.003877, 3.140239, 17.813594], [3.489146, 5.513012, 0.805986], [5.273735, 7.081187, 1.504295], [5.273744, 4.793629, 2.262435], [3.529645, 6.343985, 3.194071], [5.274202, 0.042693, 3.759803], [3.520665, 1.58677, 12.997345], [3.524765, 7.033217, 11.89728], [5.272329, 0.736479, 11.408501], [5.273495, 6.234165, 10.512787], [3.515363, 0.005449, 9.699639], [3.490909, 5.503171, 8.940021], [5.274072, 7.080287, 8.222643], [3.525498, 0.807862, 7.399533], [3.52852, 6.341431, 6.517463], [5.273867, 0.037324, 5.962331], [5.274066, 5.561558, 4.849897], [5.278461, 3.108542, 14.085338], [0.005386, 4.661905, 14.593506], [5.272307, 6.227252, 15.439097], [5.277544, 3.932137, 16.288331], [0.003521, 5.482062, 16.989819], [1.758758, -0.797005, 17.781443], [5.27405, 1.580394, 0.764958], [-0.009787, 3.132773, 1.491774], [-0.004324, 0.804219, 2.314023], [5.274357, 2.353647, 3.10542], [-0.168286, 3.974587, 3.732714], [5.273702, 5.501793, 12.984831], [5.272011, 3.11433, 11.914614], [0.004008, 4.671401, 11.37411], [-0.002229, 2.307598, 10.550057], [5.27433, 3.946283, 9.713611], [5.274073, 1.566955, 8.990643], [-0.01482, 3.126, 8.240425], [5.274088, 4.807487, 7.451406], [5.273674, 2.344046, 6.615634], [-0.176872, 3.968496, 5.992937], [-0.0149, 1.590847, 4.858277], [0.005497, 7.023141, 14.057447], [1.757436, 0.729509, 14.573979], [0.005409, 2.306726, 15.455045], [0.003261, -0.009638, 16.244203], [1.762751, 1.54682, 16.975201], [3.516714, 3.13813, 17.770553], [0.031674, 5.514538, 0.808728], [1.760565, 7.054329, 1.532979], [1.760546, 4.723324, 2.445184], [-0.009453, 6.343765, 3.194852], [1.75986, 0.064116, 3.751125], [-0.000419, 1.586227, 12.997638], [-0.004797, 7.035636, 11.892635], [1.761631, 0.733242, 11.433478], [1.760353, 6.24146, 10.52606], [0.004882, 0.006474, 9.697596], [0.029243, 5.503415, 8.940579], [1.760331, 7.050167, 8.189289], [-0.004753, 0.808127, 7.397779], [-0.007504, 6.341523, 6.517026], [1.760948, 0.06357, 5.967051], [1.761306, 5.75068, 4.858641], [1.760019, 3.424904, 4.873003]]}}, {"cell": "clean Σ5(310) tilt boundary", "dft_version": "0.2.0", "k_mesh": [5, 4, 2], "energy_eV": -492618.604804432, "stress_GPa": [[0.0488, 0.0481, -0.0132], [0.0481, 1.1617, 0.0395], [-0.0132, 0.0395, 0.5342]], "total_site_moment_bohr_magnetons": 187.54, "start_made_by": "relaxation in the learned potential PET-OMat", "start_angstrom": {"symbols": ["Co", "Co", "Co", "Co", "Co", "Co", "Co", "Co", "Co", "Co", "Co", "Co", "Co", "Co", "Co", "Co", "Co", "Co", "Co", "Co", "Co", "Co", "Co", "Co", "Co", "Co", "Co", "Co", "Co", "Co", "Co", "Co", "Co", "Co", "Co", "Co", "Co", "Co", "Co", "Co", "Co", "Co", "Co", "Co", "Co", "Co", "Co", "Co", "Co", "Co", "Co", "Co", "Co", "Co", "Co", "Co", "Co", "Co", "Co", "Co", "Co", "Co", "Co", "Co", "Co", "Co", "Co", "Co", "Co", "Co", "Co", "Co", "Co", "Co", "Co", "Co", "Co", "Co", "Co", "Co", "Co", "Co", "Co", "Co", "Co", "Co", "Co", "Co", "Co", "Co", "Co", "Co", "Co", "Co", "Co", "Co"], "cell": [[3.5138, 5.555806, 0.0], [-7.0276, 5.555806, 0.0], [0.0, 1.111161, 18.178242]], "positions": [[-2.636704, 10.810594, 14.196378], [-0.879789, 6.961, 14.578898], [-2.636742, 8.63243, 15.111154], [-4.393464, 4.709042, 15.663759], [-6.150515, 6.427801, 16.287619], [-0.879741, 8.071929, 16.793511], [-2.636578, 9.732866, 17.362056], [-4.393451, 5.840292, 17.896879], [-2.637217, 6.413641, 0.308053], [-0.88029, 8.076872, 0.842876], [-2.637127, 9.737809, 1.411421], [-0.880153, 5.826131, 1.917313], [-2.637203, 7.544891, 2.541173], [-0.880126, 9.177308, 3.093778], [-6.150879, 5.292933, 3.626034], [-0.880163, 6.999144, 4.008554], [-2.636998, 7.456499, 13.091003], [-0.879883, 9.191153, 13.092301], [-2.636728, 10.813626, 11.986656], [-0.880039, 6.962441, 11.600728], [-2.63668, 8.631593, 11.071899], [-4.393859, 4.705992, 10.527777], [-2.637061, 6.431985, 9.886999], [-0.880114, 8.075699, 9.394376], [-2.636754, 9.734039, 8.810556], [-4.393606, 5.821948, 8.317933], [-2.636809, 7.547941, 7.677155], [-0.880188, 9.178145, 7.133033], [-6.150629, 5.291491, 6.604204], [-0.88014, 6.996112, 6.218275], [-2.636985, 8.618585, 5.112631], [-4.39367, 4.797433, 5.113929], [0.877096, 5.254789, 14.196378], [-4.393589, 6.961, 14.578898], [0.877058, 3.076624, 15.111154], [-4.393464, 10.264847, 15.663759], [0.877085, 6.427801, 16.287619], [-4.393541, 8.071929, 16.793511], [0.877222, 4.177061, 17.362056], [2.634149, 5.840292, 17.896879], [-6.151017, 6.413641, 0.308053], [-4.39409, 8.076872, 0.842876], [0.876673, 4.182003, 1.411421], [-4.393953, 5.826131, 1.917313], [0.876597, 1.989085, 2.541173], [-4.393926, 9.177308, 3.093778], [0.876721, 5.292933, 3.626034], [-4.393963, 6.999144, 4.008554], [-6.150798, 7.456499, 13.091003], [-4.393683, 9.191153, 13.092301], [0.877072, 5.257821, 11.986656], [-4.393839, 6.962441, 11.600728], [0.87712, 3.075787, 11.071899], [-4.393859, 10.261798, 10.527777], [-6.150861, 6.431985, 9.886999], [-4.393914, 8.075699, 9.394376], [0.877046, 4.178233, 8.810556], [2.633994, 5.821948, 8.317933], [0.876991, 1.992135, 7.677155], [-4.393988, 9.178145, 7.133033], [0.876971, 5.291491, 6.604204], [-4.39394, 6.996112, 6.218275], [0.876815, 3.062779, 5.112631], [2.63393, 4.797433, 5.113929], [-2.636704, 5.254789, 14.196378], [2.634011, 6.961, 14.578898], [-2.636742, 3.076624, 15.111154], [-0.879664, 4.709042, 15.663759], [-2.636715, 6.427801, 16.287619], [-0.879741, 2.516124, 16.793511], [-2.636578, 4.177061, 17.362056], [-0.879651, 5.840292, 17.896879], [0.876583, 6.413641, 0.308053], [-0.88029, 2.521066, 0.842876], [-2.637127, 4.182003, 1.411421], [2.633647, 5.826131, 1.917313], [0.876597, 7.544891, 2.541173], [-0.880126, 3.621503, 3.093778], [-2.637079, 5.292933, 3.626034], [-0.880163, 1.443338, 4.008554], [0.876802, 7.456499, 13.091003], [-0.879883, 3.635347, 13.092301], [-2.636728, 5.257821, 11.986656], [2.633761, 6.962441, 11.600728], [-2.63668, 3.075787, 11.071899], [-0.880059, 4.705992, 10.527777], [0.876739, 6.431985, 9.886999], [-0.880114, 2.519893, 9.394376], [-2.636754, 4.178233, 8.810556], [-0.879806, 5.821948, 8.317933], [0.876991, 7.547941, 7.677155], [-0.880188, 3.62234, 7.133033], [-2.636829, 5.291491, 6.604204], [-0.88014, 1.440306, 6.218275], [-2.636985, 3.062779, 5.112631], [-0.87987, 4.797433, 5.113929]]}, "relaxed_by_dft_angstrom": {"symbols": ["Co", "Co", "Co", "Co", "Co", "Co", "Co", "Co", "Co", "Co", "Co", "Co", "Co", "Co", "Co", "Co", "Co", "Co", "Co", "Co", "Co", "Co", "Co", "Co", "Co", "Co", "Co", "Co", "Co", "Co", "Co", "Co", "Co", "Co", "Co", "Co", "Co", "Co", "Co", "Co", "Co", "Co", "Co", "Co", "Co", "Co", "Co", "Co", "Co", "Co", "Co", "Co", "Co", "Co", "Co", "Co", "Co", "Co", "Co", "Co", "Co", "Co", "Co", "Co", "Co", "Co", "Co", "Co", "Co", "Co", "Co", "Co", "Co", "Co", "Co", "Co", "Co", "Co", "Co", "Co", "Co", "Co", "Co", "Co", "Co", "Co", "Co", "Co", "Co", "Co", "Co", "Co", "Co", "Co", "Co", "Co"], "cell": [[3.5138, 5.555806, 0.0], [-7.0276, 5.555806, 0.0], [0.0, 1.111161, 18.178242]], "positions": [[-2.636446, 10.809522, 14.195969], [-0.879503, 6.940236, 14.581838], [-2.636291, 8.62345, 15.123669], [-4.393398, 4.700156, 15.673595], [-6.150312, 6.422511, 16.290955], [-0.879608, 8.066246, 16.784538], [-2.636683, 9.733011, 17.356532], [-4.393758, 5.841734, 17.901857], [-2.63691, 6.412199, 0.303075], [-0.880185, 8.076727, 0.8484], [-2.63726, 9.743492, 1.420394], [-0.880355, 5.831422, 1.913977], [-2.63727, 7.553777, 2.531337], [-0.880577, 9.186288, 3.081263], [-6.151165, 5.313697, 3.623094], [-0.880422, 7.000217, 4.008963], [-2.636435, 7.434305, 13.09108], [-0.879287, 9.23445, 13.08801], [-2.636367, 10.818494, 11.985196], [-0.879501, 6.948737, 11.59576], [-2.636293, 8.628003, 11.05985], [-4.393476, 4.69969, 10.51775], [-2.636699, 6.430099, 9.886192], [-0.87992, 8.073597, 9.393431], [-2.636948, 9.736141, 8.811501], [-4.393969, 5.823833, 8.31874], [-2.637192, 7.554242, 7.687182], [-0.880575, 9.181736, 7.145081], [-6.151167, 5.305195, 6.609172], [-0.8805, 6.991244, 6.219736], [-2.637581, 8.575288, 5.116922], [-4.394232, 4.819628, 5.113852], [0.877354, 5.253716, 14.195969], [-4.393303, 6.940236, 14.581838], [0.877509, 3.067644, 15.123669], [-4.393398, 10.255962, 15.673595], [0.877288, 6.422511, 16.290955], [-4.393408, 8.066246, 16.784538], [0.877117, 4.177205, 17.356532], [2.633842, 5.841734, 17.901857], [-6.15071, 6.412199, 0.303075], [-4.393985, 8.076727, 0.8484], [0.87654, 4.187686, 1.420394], [-4.394155, 5.831422, 1.913977], [0.87653, 1.997971, 2.531337], [-4.394377, 9.186288, 3.081263], [0.876435, 5.313697, 3.623094], [-4.394222, 7.000217, 4.008963], [-6.150235, 7.434305, 13.09108], [-4.393087, 9.23445, 13.08801], [0.877433, 5.262688, 11.985196], [-4.393301, 6.948737, 11.59576], [0.877507, 3.072197, 11.05985], [-4.393476, 10.255496, 10.51775], [-6.150499, 6.430099, 9.886192], [-4.39372, 8.073597, 9.393431], [0.876852, 4.180335, 8.811501], [2.633631, 5.823833, 8.31874], [0.876608, 1.998436, 7.687182], [-4.394375, 9.181736, 7.145081], [0.876433, 5.305195, 6.609172], [-4.3943, 6.991244, 6.219736], [0.876219, 3.019482, 5.116922], [2.633368, 4.819628, 5.113852], [-2.636446, 5.253716, 14.195969], [2.634297, 6.940236, 14.581838], [-2.636291, 3.067644, 15.123669], [-0.879598, 4.700156, 15.673595], [-2.636512, 6.422511, 16.290955], [-0.879608, 2.51044, 16.784538], [-2.636683, 4.177205, 17.356532], [-0.879958, 5.841734, 17.901857], [0.87689, 6.412199, 0.303075], [-0.880185, 2.520921, 0.8484], [-2.63726, 4.187686, 1.420394], [2.633445, 5.831422, 1.913977], [0.87653, 7.553777, 2.531337], [-0.880577, 3.630482, 3.081263], [-2.637365, 5.313697, 3.623094], [-0.880422, 1.444411, 4.008963], [0.877365, 7.434305, 13.09108], [-0.879287, 3.678644, 13.08801], [-2.636367, 5.262688, 11.985196], [2.634299, 6.948737, 11.59576], [-2.636293, 3.072197, 11.05985], [-0.879676, 4.69969, 10.51775], [0.877101, 6.430099, 9.886192], [-0.87992, 2.517791, 9.393431], [-2.636948, 4.180335, 8.811501], [-0.880169, 5.823833, 8.31874], [0.876608, 7.554242, 7.687182], [-0.880575, 3.62593, 7.145081], [-2.637367, 5.305195, 6.609172], [-0.8805, 1.435438, 6.219736], [-2.637581, 3.019482, 5.116922], [-0.880432, 4.819628, 5.113852]]}}, {"cell": "Σ5(310) tilt boundary with one Ni", "site": "in place of one Co, 0.0 Å from site 7, with like sites only 2.49 Å apart, 12 neighbours at 2.45–2.50 Å and the next at 3.31, +0.7 µB", "energy_from_the_grain_eV": -0.13, "dft_version": "0.2.0", "k_mesh": [5, 4, 2], "energy_eV": -493332.337970692, "stress_GPa": [[0.1132, 0.0448, -0.0147], [0.0448, 1.2336, 0.004], [-0.0147, 0.004, 0.5636]], "total_site_moment_bohr_magnetons": 186.5, "start_made_by": "relaxation in the learned potential PET-OMat", "start_angstrom": {"symbols": ["Co", "Co", "Co", "Co", "Co", "Co", "Co", "Co", "Co", "Co", "Co", "Co", "Co", "Co", "Co", "Co", "Co", "Co", "Co", "Co", "Co", "Co", "Co", "Co", "Ni", "Co", "Co", "Co", "Co", "Co", "Co", "Co", "Co", "Co", "Co", "Co", "Co", "Co", "Co", "Co", "Co", "Co", "Co", "Co", "Co", "Co", "Co", "Co", "Co", "Co", "Co", "Co", "Co", "Co", "Co", "Co", "Co", "Co", "Co", "Co", "Co", "Co", "Co", "Co", "Co", "Co", "Co", "Co", "Co", "Co", "Co", "Co", "Co", "Co", "Co", "Co", "Co", "Co", "Co", "Co", "Co", "Co", "Co", "Co", "Co", "Co", "Co", "Co", "Co", "Co", "Co", "Co", "Co", "Co", "Co", "Co"], "cell": [[3.5138, 5.555806, 0.0], [-7.0276, 5.555806, 0.0], [0.0, 1.111161, 18.178242]], "positions": [[-2.634996, 10.813199, 14.19879], [-0.878871, 6.942641, 14.583773], [-2.634793, 8.62733, 15.127804], [-4.393385, 4.703107, 15.678424], [-6.149801, 6.424317, 16.2959], [-0.87855, 8.068299, 16.788459], [-2.636319, 9.735053, 17.362007], [-4.392825, 5.844207, 17.906727], [-2.635873, 6.414393, 0.307826], [-0.879234, 8.078989, 0.853609], [-2.636121, 9.745471, 1.424069], [-0.879672, 5.833515, 1.919206], [-2.636167, 7.556121, 2.535421], [-0.879206, 9.189459, 3.085657], [-6.150831, 5.316645, 3.624826], [-0.878568, 7.003354, 4.013251], [-2.636112, 7.439924, 13.095692], [-0.877775, 9.238029, 13.094622], [-2.634481, 10.82235, 11.987024], [-0.878476, 6.953642, 11.601156], [-2.635009, 8.629319, 11.068642], [-4.387873, 4.705987, 10.526304], [-2.634198, 6.438536, 9.890193], [-0.874465, 8.075646, 9.402326], [-2.63627, 9.741793, 8.82052], [-4.390489, 5.832962, 8.325309], [-2.637541, 7.558936, 7.689255], [-0.881242, 9.186762, 7.149588], [-6.150499, 5.30525, 6.617876], [-0.87963, 6.996505, 6.224388], [-2.636735, 8.576586, 5.114542], [-4.39703, 4.823259, 5.118457], [0.878919, 5.256363, 14.200689], [-4.393241, 6.944032, 14.586103], [0.877884, 3.070855, 15.128042], [-4.392004, 10.258329, 15.677606], [0.877939, 6.424531, 16.295433], [-4.392794, 8.068448, 16.788936], [0.877256, 4.17972, 17.361465], [2.634237, 5.84427, 17.906843], [-6.149939, 6.414603, 0.308181], [-4.393526, 8.079206, 0.853799], [0.877234, 4.189979, 1.424812], [-4.392944, 5.833789, 1.91854], [0.87675, 2.001188, 2.53599], [-4.392918, 9.189452, 3.085468], [0.877761, 5.315911, 3.628174], [-4.393451, 7.003507, 4.013101], [-6.150217, 7.437341, 13.095399], [-4.392435, 9.238796, 13.094798], [0.880422, 5.267997, 11.989662], [-4.392972, 6.954278, 11.602477], [0.876833, 3.076839, 11.065332], [-4.396029, 10.259771, 10.527706], [-6.14943, 6.440686, 9.893308], [-4.396696, 8.076189, 9.402793], [0.879455, 4.186986, 8.816974], [2.632455, 5.834517, 8.325418], [0.87787, 2.006227, 7.691167], [-4.390762, 9.186362, 7.149778], [0.877368, 5.310543, 6.613168], [-4.394283, 6.995563, 6.224357], [0.877703, 3.023563, 5.122078], [2.636917, 4.823415, 5.118451], [-2.63738, 5.256427, 14.20044], [2.634685, 6.942968, 14.585933], [-2.635461, 3.070814, 15.128167], [-0.879538, 4.702939, 15.676859], [-2.635501, 6.425295, 16.294783], [-0.879065, 2.512615, 16.788998], [-2.636001, 4.179975, 17.361916], [-0.87961, 5.844077, 17.906876], [0.877599, 6.414451, 0.307917], [-0.879753, 2.523359, 0.853677], [-2.636064, 4.190099, 1.425374], [2.633997, 5.833554, 1.918815], [0.877817, 7.556134, 2.535847], [-0.879792, 3.633966, 3.086271], [-2.637698, 5.316927, 3.629309], [-0.879338, 1.447614, 4.014089], [0.878732, 7.438184, 13.095389], [-0.877799, 3.682635, 13.091498], [-2.635058, 5.268375, 11.989493], [2.634942, 6.955148, 11.600326], [-2.632638, 3.077854, 11.065309], [-0.878229, 4.706745, 10.522439], [0.876798, 6.437479, 9.890231], [-0.878644, 2.525618, 9.397645], [-2.636733, 4.186628, 8.817332], [-0.879301, 5.828526, 8.322857], [0.878988, 7.561191, 7.690084], [-0.878892, 3.632116, 7.15085], [-2.637494, 5.30968, 6.613352], [-0.876585, 1.439299, 6.225181], [-2.63662, 3.023528, 5.121891], [-0.879712, 4.823741, 5.118682]]}, "relaxed_by_dft_angstrom": {"symbols": ["Co", "Co", "Co", "Co", "Co", "Co", "Co", "Co", "Co", "Co", "Co", "Co", "Co", "Co", "Co", "Co", "Co", "Co", "Co", "Co", "Co", "Co", "Co", "Co", "Ni", "Co", "Co", "Co", "Co", "Co", "Co", "Co", "Co", "Co", "Co", "Co", "Co", "Co", "Co", "Co", "Co", "Co", "Co", "Co", "Co", "Co", "Co", "Co", "Co", "Co", "Co", "Co", "Co", "Co", "Co", "Co", "Co", "Co", "Co", "Co", "Co", "Co", "Co", "Co", "Co", "Co", "Co", "Co", "Co", "Co", "Co", "Co", "Co", "Co", "Co", "Co", "Co", "Co", "Co", "Co", "Co", "Co", "Co", "Co", "Co", "Co", "Co", "Co", "Co", "Co", "Co", "Co", "Co", "Co", "Co", "Co"], "cell": [[3.5138, 5.555806, 0.0], [-7.0276, 5.555806, 0.0], [0.0, 1.111161, 18.178242]], "positions": [[-2.636106, 10.810912, 14.19391], [-0.878761, 6.943323, 14.586597], [-2.635193, 8.627008, 15.128325], [-4.393916, 4.703543, 15.677394], [-6.149382, 6.423668, 16.294668], [-0.878401, 8.068758, 16.789073], [-2.635891, 9.733568, 17.360467], [-4.393011, 5.842933, 17.905864], [-2.635819, 6.412853, 0.30693], [-0.878933, 8.077809, 0.853936], [-2.636741, 9.741791, 1.424423], [-0.878473, 5.831146, 1.918067], [-2.637853, 7.549349, 2.534986], [-0.880355, 9.186237, 3.087376], [-6.151066, 5.309702, 3.620628], [-0.876182, 6.999772, 4.010263], [-2.634735, 7.439214, 13.095726], [-0.876212, 9.239584, 13.097685], [-2.634923, 10.819681, 11.977509], [-0.877025, 6.957911, 11.598995], [-2.636027, 8.628057, 11.07366], [-4.385792, 4.70491, 10.528797], [-2.635727, 6.436809, 9.889428], [-0.882085, 8.083383, 9.398212], [-2.635511, 9.744291, 8.842603], [-4.397339, 5.823602, 8.327492], [-2.640886, 7.572068, 7.686198], [-0.897045, 9.187508, 7.157108], [-6.147728, 5.289117, 6.629328], [-0.884095, 7.002654, 6.224018], [-2.638692, 8.566744, 5.083442], [-4.402515, 4.823155, 5.121481], [0.880825, 5.256989, 14.199505], [-4.392182, 6.944108, 14.586416], [0.878621, 3.070449, 15.126847], [-4.391291, 10.258591, 15.677477], [0.87861, 6.424596, 16.295541], [-4.392843, 8.068202, 16.78882], [0.878276, 4.178552, 17.359672], [2.634794, 5.843195, 17.905598], [-6.150157, 6.413414, 0.307363], [-4.393781, 8.078186, 0.853273], [0.878296, 4.188162, 1.42535], [-4.394122, 5.832193, 1.91705], [0.876437, 1.999791, 2.538285], [-4.392844, 9.185849, 3.088688], [0.881143, 5.311035, 3.627911], [-4.397271, 6.997092, 4.01647], [-6.150757, 7.43031, 13.095363], [-4.394964, 9.239501, 13.095144], [0.87773, 5.270516, 11.986411], [-4.39277, 6.958029, 11.600743], [0.875156, 3.075649, 11.066396], [-4.399839, 10.260067, 10.529739], [-6.146844, 6.442001, 9.886171], [-4.388481, 8.084091, 9.400313], [0.864957, 4.192919, 8.828174], [2.640047, 5.826742, 8.327373], [0.879645, 2.029131, 7.692497], [-4.376638, 9.1895, 7.157699], [0.879116, 5.308341, 6.617557], [-4.405157, 7.001687, 6.230714], [0.87336, 3.024746, 5.106859], [2.643555, 4.825905, 5.123341], [-2.637032, 5.256088, 14.200388], [2.635684, 6.945037, 14.58822], [-2.635371, 3.070969, 15.12834], [-0.877967, 4.703234, 15.675701], [-2.635592, 6.424519, 16.294673], [-0.87831, 2.513448, 16.789458], [-2.635541, 4.179038, 17.360257], [-0.878611, 5.843393, 17.905657], [0.878293, 6.414112, 0.307335], [-0.878583, 2.523952, 0.853621], [-2.636524, 4.188081, 1.426044], [2.634412, 5.832913, 1.917537], [0.880045, 7.553513, 2.536607], [-0.879566, 3.633061, 3.089313], [-2.639245, 5.311722, 3.628493], [-0.878902, 1.442483, 4.017449], [0.87947, 7.434548, 13.096922], [-0.87727, 3.685345, 13.090276], [-2.635066, 5.272491, 11.987971], [2.634477, 6.960216, 11.597942], [-2.631482, 3.078947, 11.068581], [-0.877938, 4.708018, 10.520375], [0.875949, 6.444734, 9.886672], [-0.880537, 2.52491, 9.395833], [-2.624381, 4.190213, 8.825556], [-0.880648, 5.836508, 8.321182], [0.878909, 7.566256, 7.681063], [-0.880615, 3.636031, 7.146704], [-2.640791, 5.302412, 6.617954], [-0.863822, 1.443172, 6.231756], [-2.631138, 3.019319, 5.113546], [-0.879537, 4.83352, 5.120751]]}}, {"cell": "Σ5(310) tilt boundary with one Ni", "site": "in place of one Co, 0.0 Å from site 2, 14 neighbours at 2.51–2.79 Å and the next at 3.52, +0.8 µB", "energy_from_the_grain_eV": -0.112, "dft_version": "0.2.0", "k_mesh": [5, 4, 2], "energy_eV": -493332.319334969, "stress_GPa": [[0.0859, 0.0478, -0.0117], [0.0478, 1.2425, 0.0354], [-0.0117, 0.0354, 0.6686]], "total_site_moment_bohr_magnetons": 186.37, "start_made_by": "relaxation in the learned potential PET-OMat", "start_angstrom": {"symbols": ["Co", "Co", "Co", "Co", "Co", "Co", "Co", "Co", "Co", "Co", "Co", "Co", "Co", "Co", "Co", "Co", "Co", "Co", "Co", "Co", "Co", "Co", "Co", "Co", "Co", "Co", "Co", "Co", "Co", "Co", "Co", "Co", "Co", "Co", "Co", "Co", "Co", "Co", "Co", "Co", "Co", "Co", "Co", "Co", "Co", "Co", "Co", "Co", "Co", "Co", "Co", "Co", "Co", "Co", "Co", "Co", "Co", "Co", "Co", "Co", "Co", "Co", "Co", "Co", "Co", "Co", "Co", "Co", "Co", "Co", "Co", "Co", "Co", "Co", "Co", "Co", "Co", "Co", "Co", "Co", "Co", "Ni", "Co", "Co", "Co", "Co", "Co", "Co", "Co", "Co", "Co", "Co", "Co", "Co", "Co", "Co"], "cell": [[3.5138, 5.555806, 0.0], [-7.0276, 5.555806, 0.0], [0.0, 1.111161, 18.178242]], "positions": [[-2.633496, 10.810914, 14.201464], [-0.881607, 6.946543, 14.590397], [-2.636191, 8.627478, 15.129365], [-4.391315, 4.702794, 15.678452], [-6.151337, 6.424009, 16.295893], [-0.876647, 8.07009, 16.788758], [-2.637145, 9.735592, 17.361468], [-4.394641, 5.845405, 17.906631], [-2.636085, 6.415265, 0.308988], [-0.879898, 8.080062, 0.854183], [-2.636389, 9.746296, 1.424788], [-0.879735, 5.835417, 1.919885], [-2.636642, 7.557673, 2.536732], [-0.878948, 9.190635, 3.085804], [-6.150839, 5.317344, 3.626686], [-0.878816, 7.004562, 4.013467], [-2.634507, 7.440601, 13.095487], [-0.876253, 9.237698, 13.092885], [-2.632119, 10.819732, 11.990276], [-0.881145, 6.955406, 11.596289], [-2.635302, 8.632588, 11.063491], [-4.3903, 4.703773, 10.522757], [-2.635994, 6.435526, 9.889623], [-0.876488, 8.079163, 9.399317], [-2.635978, 9.740647, 8.817234], [-4.3942, 5.828702, 8.324322], [-2.635465, 7.558913, 7.691342], [-0.878878, 9.186016, 7.150024], [-6.150803, 5.309116, 6.6144], [-0.878422, 6.995238, 6.223946], [-2.636954, 8.579078, 5.11947], [-4.394198, 4.823776, 5.11863], [0.873986, 5.256734, 14.202887], [-4.388941, 6.942908, 14.588503], [0.877227, 3.071568, 15.125838], [-4.394183, 10.260428, 15.675543], [0.880149, 6.426119, 16.296301], [-4.395557, 8.069628, 16.787543], [0.878565, 4.180226, 17.362879], [2.634607, 5.84518, 17.907288], [-6.150687, 6.41527, 0.308003], [-4.393418, 8.079776, 0.854073], [0.877122, 4.190718, 1.424692], [-4.393368, 5.834751, 1.918739], [0.876902, 2.001575, 2.536011], [-4.393533, 9.190139, 3.085805], [0.876948, 5.317454, 3.627308], [-4.393617, 7.003915, 4.013873], [-6.144368, 7.430092, 13.095309], [-4.393823, 9.236613, 13.093262], [0.87619, 5.265694, 11.988974], [-4.388526, 6.952368, 11.598041], [0.878514, 3.076779, 11.066523], [-4.39275, 10.261102, 10.525372], [-6.150729, 6.432945, 9.891895], [-4.394718, 8.079131, 9.399857], [0.879259, 4.18478, 8.815483], [2.635132, 5.828269, 8.324246], [0.877396, 2.002783, 7.693085], [-4.39294, 9.185893, 7.149809], [0.876768, 5.309372, 6.614193], [-4.392961, 6.994876, 6.225265], [0.877517, 3.022743, 5.120958], [2.63389, 4.824224, 5.118245], [-2.634316, 5.259242, 14.20237], [2.632702, 6.942607, 14.574792], [-2.634084, 3.072652, 15.126074], [-0.880006, 4.708119, 15.687997], [-2.636392, 6.426704, 16.297771], [-0.878708, 2.512981, 16.787034], [-2.636881, 4.18022, 17.364653], [-0.878425, 5.845237, 17.906512], [0.87836, 6.415288, 0.308369], [-0.879469, 2.523668, 0.852587], [-2.635926, 4.191169, 1.424836], [2.63425, 5.834283, 1.919534], [0.877866, 7.557459, 2.535842], [-0.879641, 3.634744, 3.085288], [-2.637046, 5.317932, 3.628217], [-0.879179, 1.448567, 4.014174], [0.871455, 7.432155, 13.095573], [-0.877267, 3.686258, 13.091317], [-2.632979, 5.268456, 11.98948], [2.633145, 6.951684, 11.611302], [-2.633496, 3.078227, 11.067052], [-0.878879, 4.708712, 10.513696], [0.880292, 6.435001, 9.891533], [-0.878365, 2.522019, 9.400689], [-2.635896, 4.185038, 8.814129], [-0.87756, 5.829081, 8.324479], [0.878157, 7.558586, 7.692487], [-0.879017, 3.630147, 7.151045], [-2.636439, 5.310292, 6.61356], [-0.87871, 1.439155, 6.225328], [-2.636335, 3.023556, 5.12116], [-0.879549, 4.823471, 5.118374]]}, "relaxed_by_dft_angstrom": {"symbols": ["Co", "Co", "Co", "Co", "Co", "Co", "Co", "Co", "Co", "Co", "Co", "Co", "Co", "Co", "Co", "Co", "Co", "Co", "Co", "Co", "Co", "Co", "Co", "Co", "Co", "Co", "Co", "Co", "Co", "Co", "Co", "Co", "Co", "Co", "Co", "Co", "Co", "Co", "Co", "Co", "Co", "Co", "Co", "Co", "Co", "Co", "Co", "Co", "Co", "Co", "Co", "Co", "Co", "Co", "Co", "Co", "Co", "Co", "Co", "Co", "Co", "Co", "Co", "Co", "Co", "Co", "Co", "Co", "Co", "Co", "Co", "Co", "Co", "Co", "Co", "Co", "Co", "Co", "Co", "Co", "Co", "Ni", "Co", "Co", "Co", "Co", "Co", "Co", "Co", "Co", "Co", "Co", "Co", "Co", "Co", "Co"], "cell": [[3.5138, 5.555806, 0.0], [-7.0276, 5.555806, 0.0], [0.0, 1.111161, 18.178242]], "positions": [[-2.639861, 10.814715, 14.202835], [-0.885611, 6.950446, 14.598059], [-2.63647, 8.630041, 15.12649], [-4.391307, 4.703386, 15.670859], [-6.155472, 6.429186, 16.290714], [-0.878508, 8.071976, 16.791782], [-2.636626, 9.738154, 17.356786], [-4.395562, 5.846298, 17.903456], [-2.635331, 6.416018, 0.305314], [-0.87956, 8.081988, 0.852513], [-2.636504, 9.747357, 1.424199], [-0.879978, 5.835363, 1.917022], [-2.636819, 7.557299, 2.53665], [-0.879041, 9.189954, 3.085545], [-6.15002, 5.315486, 3.627191], [-0.879, 7.004219, 4.012986], [-2.631915, 7.437181, 13.095827], [-0.88576, 9.254434, 13.093713], [-2.639744, 10.822385, 11.98804], [-0.884968, 6.958891, 11.590132], [-2.636325, 8.633891, 11.066812], [-4.390632, 4.70282, 10.530103], [-2.634774, 6.432633, 9.889999], [-0.87758, 8.079072, 9.396568], [-2.637204, 9.741068, 8.820755], [-4.397153, 5.827967, 8.32722], [-2.635709, 7.557415, 7.695828], [-0.879972, 9.186483, 7.150325], [-6.149278, 5.308292, 6.614112], [-0.882206, 6.994574, 6.224862], [-2.63682, 8.579125, 5.118614], [-4.39103, 4.825311, 5.118695], [0.87789, 5.256008, 14.199935], [-4.381972, 6.943963, 14.595491], [0.875702, 3.072595, 15.115552], [-4.395777, 10.260493, 15.673666], [0.883264, 6.429551, 16.290224], [-4.39242, 8.070908, 16.788869], [0.880973, 4.180308, 17.356942], [2.634559, 5.846258, 17.903258], [-6.149318, 6.41627, 0.305892], [-4.392831, 8.080926, 0.85261], [0.876952, 4.190855, 1.42289], [-4.392872, 5.835218, 1.916885], [0.877104, 2.000572, 2.535282], [-4.394097, 9.189608, 3.086119], [0.877352, 5.316479, 3.626311], [-4.394245, 7.003538, 4.013948], [-6.125586, 7.423274, 13.096755], [-4.38583, 9.240879, 13.094322], [0.877851, 5.264768, 11.991422], [-4.382726, 6.952649, 11.592499], [0.873401, 3.076216, 11.079918], [-4.396825, 10.258959, 10.527461], [-6.157014, 6.436225, 9.897253], [-4.394184, 8.077663, 9.399163], [0.880307, 4.182886, 8.820234], [2.634364, 5.828139, 8.326263], [0.878222, 2.001265, 7.692447], [-4.393828, 9.186089, 7.150367], [0.875185, 5.307278, 6.616402], [-4.390591, 6.99486, 6.225976], [0.876564, 3.022557, 5.124083], [2.633288, 4.825122, 5.119027], [-2.629981, 5.256423, 14.198711], [2.63228, 6.964799, 14.563917], [-2.631433, 3.074984, 15.116478], [-0.876206, 4.701615, 15.671101], [-2.634474, 6.424416, 16.297614], [-0.878841, 2.517332, 16.801285], [-2.637634, 4.179594, 17.356834], [-0.875922, 5.843782, 17.90163], [0.876625, 6.415515, 0.305668], [-0.87923, 2.525776, 0.850252], [-2.635923, 4.191101, 1.420954], [2.634258, 5.835036, 1.917393], [0.878053, 7.557487, 2.535407], [-0.879743, 3.634367, 3.086468], [-2.636572, 5.316285, 3.623971], [-0.879106, 1.448006, 4.013466], [0.851859, 7.427228, 13.096782], [-0.87541, 3.635247, 13.091011], [-2.630403, 5.265377, 11.992867], [2.632362, 6.973361, 11.626245], [-2.629616, 3.078267, 11.07876], [-0.876496, 4.701048, 10.530839], [0.884345, 6.43725, 9.89761], [-0.87908, 2.524434, 9.384782], [-2.637551, 4.182399, 8.820398], [-0.875195, 5.826268, 8.329748], [0.875882, 7.556343, 7.693258], [-0.879304, 3.629776, 7.152179], [-2.635202, 5.306541, 6.620895], [-0.880259, 1.438908, 6.225605], [-2.636334, 3.022212, 5.123857], [-0.880893, 4.825831, 5.118058]]}}, {"cell": "Σ5(310) tilt boundary with one Ni", "site": "in place of one Co, 0.0 Å from site 5, 12 neighbours at 2.37–2.98 Å and the next at 3.46, +0.8 µB", "energy_from_the_grain_eV": -0.067, "dft_version": "0.2.0", "k_mesh": [5, 4, 2], "energy_eV": -493332.27473571745, "stress_GPa": [[0.1161, 0.0467, -0.0135], [0.0467, 1.2256, -0.085], [-0.0135, -0.085, 0.6352]], "total_site_moment_bohr_magnetons": 186.45, "start_made_by": "relaxation in the learned potential PET-OMat", "start_angstrom": {"symbols": ["Co", "Co", "Co", "Co", "Co", "Co", "Co", "Co", "Co", "Co", "Co", "Co", "Co", "Co", "Co", "Co", "Co", "Co", "Co", "Co", "Co", "Co", "Co", "Co", "Co", "Co", "Co", "Co", "Co", "Co", "Co", "Co", "Co", "Ni", "Co", "Co", "Co", "Co", "Co", "Co", "Co", "Co", "Co", "Co", "Co", "Co", "Co", "Co", "Co", "Co", "Co", "Co", "Co", "Co", "Co", "Co", "Co", "Co", "Co", "Co", "Co", "Co", "Co", "Co", "Co", "Co", "Co", "Co", "Co", "Co", "Co", "Co", "Co", "Co", "Co", "Co", "Co", "Co", "Co", "Co", "Co", "Co", "Co", "Co", "Co", "Co", "Co", "Co", "Co", "Co", "Co", "Co", "Co", "Co", "Co", "Co"], "cell": [[3.5138, 5.555806, 0.0], [-7.0276, 5.555806, 0.0], [0.0, 1.111161, 18.178242]], "positions": [[-2.631387, 10.81675, 14.203294], [-0.87841, 6.94431, 14.583442], [-2.630256, 8.629724, 15.125618], [-4.393956, 4.708405, 15.678711], [-6.157621, 6.426113, 16.302297], [-0.878173, 8.072511, 16.787204], [-2.636665, 9.738785, 17.36431], [-4.392702, 5.847163, 17.906074], [-2.634248, 6.417311, 0.310681], [-0.878746, 8.082138, 0.852882], [-2.636509, 9.747472, 1.423733], [-0.878978, 5.83584, 1.919138], [-2.636372, 7.558578, 2.535436], [-0.879247, 9.191053, 3.085188], [-6.150616, 5.318171, 3.626757], [-0.879441, 7.004985, 4.013871], [-2.634789, 7.439056, 13.088477], [-0.878428, 9.235216, 13.090496], [-2.636442, 10.818649, 11.992], [-0.879092, 6.949924, 11.602746], [-2.634008, 8.630545, 11.062539], [-4.39307, 4.703084, 10.522722], [-2.635091, 6.431685, 9.891628], [-0.878856, 8.076596, 9.398812], [-2.635678, 9.739627, 8.815336], [-4.39263, 5.826635, 8.323896], [-2.636099, 7.557426, 7.692228], [-0.878875, 9.184814, 7.149745], [-6.150409, 5.308732, 6.613676], [-0.879175, 6.993899, 6.224859], [-2.636647, 8.578799, 5.120516], [-4.393893, 4.82343, 5.118037], [0.878553, 5.258933, 14.200854], [-4.393132, 6.94901, 14.603638], [0.874613, 3.073468, 15.127974], [-4.391645, 10.256948, 15.674065], [0.877648, 6.426588, 16.293819], [-4.392484, 8.073104, 16.796501], [0.876656, 4.182819, 17.362344], [2.632158, 5.845774, 17.906957], [-6.151604, 6.417157, 0.310982], [-4.393537, 8.080532, 0.852447], [0.877575, 4.190616, 1.426053], [-4.393327, 5.83562, 1.91846], [0.877163, 2.002147, 2.536317], [-4.39334, 9.191294, 3.086297], [0.876672, 5.318301, 3.628109], [-4.392858, 7.004589, 4.013415], [-6.152015, 7.44061, 13.089653], [-4.391393, 9.227621, 13.100328], [0.883094, 5.265315, 11.99039], [-4.394044, 6.951129, 11.599266], [0.878875, 3.076125, 11.062976], [-4.391654, 10.258476, 10.521274], [-6.149729, 6.431482, 9.891226], [-4.392348, 8.076023, 9.39974], [0.878559, 4.183862, 8.815447], [2.634904, 5.827248, 8.323609], [0.878451, 2.001815, 7.692311], [-4.392826, 9.185089, 7.149286], [0.876926, 5.308687, 6.613048], [-4.392444, 6.993945, 6.22467], [0.877417, 3.022709, 5.120885], [2.634204, 4.823713, 5.118037], [-2.641031, 5.260246, 14.202382], [2.633696, 6.944545, 14.585617], [-2.637534, 3.072583, 15.12575], [-0.880112, 4.704487, 15.674002], [-2.627732, 6.42825, 16.301253], [-0.88038, 2.515364, 16.78801], [-2.635367, 4.182246, 17.362293], [-0.877957, 5.845142, 17.907354], [0.877296, 6.41656, 0.307331], [-0.880529, 2.525515, 0.853248], [-2.636198, 4.192338, 1.424416], [2.633462, 5.835179, 1.919257], [0.877317, 7.557988, 2.535856], [-0.879589, 3.635046, 3.085213], [-2.636955, 5.318411, 3.627386], [-0.879379, 1.448855, 4.014074], [0.879083, 7.438371, 13.09408], [-0.878255, 3.68421, 13.095168], [-2.635402, 5.262855, 11.990743], [2.636728, 6.952486, 11.601211], [-2.634926, 3.074912, 11.063153], [-0.876949, 4.703486, 10.523308], [0.878422, 6.432822, 9.890025], [-0.878127, 2.521401, 9.397966], [-2.635312, 4.18362, 8.816741], [-0.878855, 5.827042, 8.323967], [0.877795, 7.557758, 7.6916], [-0.879046, 3.629501, 7.14953], [-2.636922, 5.308458, 6.613645], [-0.878374, 1.438556, 6.225134], [-2.636386, 3.022948, 5.121168], [-0.880097, 4.823454, 5.117915]]}, "relaxed_by_dft_angstrom": {"symbols": ["Co", "Co", "Co", "Co", "Co", "Co", "Co", "Co", "Co", "Co", "Co", "Co", "Co", "Co", "Co", "Co", "Co", "Co", "Co", "Co", "Co", "Co", "Co", "Co", "Co", "Co", "Co", "Co", "Co", "Co", "Co", "Co", "Co", "Ni", "Co", "Co", "Co", "Co", "Co", "Co", "Co", "Co", "Co", "Co", "Co", "Co", "Co", "Co", "Co", "Co", "Co", "Co", "Co", "Co", "Co", "Co", "Co", "Co", "Co", "Co", "Co", "Co", "Co", "Co", "Co", "Co", "Co", "Co", "Co", "Co", "Co", "Co", "Co", "Co", "Co", "Co", "Co", "Co", "Co", "Co", "Co", "Co", "Co", "Co", "Co", "Co", "Co", "Co", "Co", "Co", "Co", "Co", "Co", "Co", "Co", "Co"], "cell": [[3.5138, 5.555806, 0.0], [-7.0276, 5.555806, 0.0], [0.0, 1.111161, 18.178242]], "positions": [[-2.623655, 10.820121, 14.204538], [-0.875104, 6.948255, 14.590993], [-2.629715, 8.635097, 15.121286], [-4.393491, 4.716605, 15.66942], [-6.147383, 6.435676, 16.291293], [-0.877798, 8.077175, 16.790246], [-2.634287, 9.74292, 17.359591], [-4.393152, 5.852437, 17.909025], [-2.633435, 6.420214, 0.308844], [-0.878594, 8.085879, 0.849903], [-2.636721, 9.7488, 1.42192], [-0.879629, 5.835886, 1.918044], [-2.636817, 7.557782, 2.534798], [-0.879887, 9.190628, 3.08476], [-6.149819, 5.316842, 3.627487], [-0.88031, 7.004618, 4.013486], [-2.623177, 7.433296, 13.090119], [-0.877887, 9.236211, 13.07716], [-2.63992, 10.811462, 11.992415], [-0.877402, 6.946725, 11.599656], [-2.637702, 8.623336, 11.06675], [-4.393036, 4.695209, 10.529292], [-2.639921, 6.426429, 9.89445], [-0.880123, 8.071948, 9.398167], [-2.636409, 9.734176, 8.819061], [-4.394025, 5.822141, 8.325919], [-2.637824, 7.552538, 7.694378], [-0.881115, 9.182081, 7.15023], [-6.150287, 5.304083, 6.615116], [-0.881213, 6.992469, 6.225159], [-2.636954, 8.577136, 5.123788], [-4.393253, 4.823214, 5.118458], [0.88032, 5.261599, 14.200313], [-4.391929, 6.973491, 14.595834], [0.878236, 3.079761, 15.126112], [-4.388636, 10.265626, 15.668718], [0.87916, 6.42954, 16.293992], [-4.390345, 8.079877, 16.790439], [0.877665, 4.186834, 17.358352], [2.636579, 5.849621, 17.903398], [-6.151468, 6.420033, 0.308282], [-4.392183, 8.083158, 0.850446], [0.878251, 4.192091, 1.42311], [-4.393151, 5.836744, 1.916119], [0.877741, 2.000974, 2.534359], [-4.39466, 9.191527, 3.086585], [0.876944, 5.317986, 3.627998], [-4.392674, 7.003694, 4.014133], [-6.162967, 7.436307, 13.092739], [-4.391009, 9.238513, 13.122225], [0.878004, 5.263734, 11.990404], [-4.393746, 6.940052, 11.619762], [0.878739, 3.070243, 11.067886], [-4.394678, 10.25316, 10.525189], [-6.146489, 6.426981, 9.896135], [-4.394265, 8.070466, 9.40356], [0.878804, 4.178951, 8.816648], [2.636571, 5.823788, 8.326113], [0.878745, 1.996371, 7.694107], [-4.393198, 9.182009, 7.152361], [0.878243, 5.305888, 6.615781], [-4.393412, 6.992218, 6.225398], [0.877345, 3.022169, 5.122191], [2.634488, 4.822045, 5.118881], [-2.648212, 5.263999, 14.20387], [2.631079, 6.953347, 14.591679], [-2.640091, 3.077212, 15.124471], [-0.881197, 4.711552, 15.671908], [-2.638686, 6.436315, 16.291018], [-0.881671, 2.520937, 16.788678], [-2.636761, 4.186058, 17.356971], [-0.88055, 5.848838, 17.902579], [0.876772, 6.419417, 0.304406], [-0.880707, 2.52926, 0.851057], [-2.636901, 4.193869, 1.422825], [2.634389, 5.837283, 1.916915], [0.877644, 7.559564, 2.536657], [-0.878028, 3.634511, 3.085266], [-2.636137, 5.315383, 3.626581], [-0.879124, 1.44754, 4.014], [0.879214, 7.436238, 13.094353], [-0.879533, 3.690931, 13.094278], [-2.630852, 5.256521, 11.990665], [2.635357, 6.947486, 11.602019], [-2.633428, 3.0692, 11.062037], [-0.87615, 4.698665, 10.520098], [0.87894, 6.428228, 9.888551], [-0.876466, 2.515782, 9.397689], [-2.636735, 4.178502, 8.817029], [-0.880456, 5.824283, 8.32442], [0.877809, 7.554237, 7.690915], [-0.878454, 3.62679, 7.149946], [-2.636964, 5.303492, 6.615689], [-0.877993, 1.43669, 6.225313], [-2.636583, 3.019963, 5.121368], [-0.879541, 4.823874, 5.118946]]}}, {"cell": "Σ5(310) tilt boundary with one Ni", "site": "interstitial, 11 neighbours at 2.25–2.64 Å and the next at 3.63, +0.8 µB", "energy_from_the_grain_eV": 0.221, "dft_version": "0.2.0", "k_mesh": [5, 4, 2], "energy_eV": -498463.49298395467, "stress_GPa": [[-1.9856, -0.0197, -0.0185], [-0.0197, -1.1356, -0.0154], [-0.0185, -0.0154, -1.3376]], "total_site_moment_bohr_magnetons": 187.93, "start_made_by": "relaxation in the learned potential PET-OMat", "start_angstrom": {"symbols": ["Co", "Co", "Co", "Co", "Co", "Co", "Co", "Co", "Co", "Co", "Co", "Co", "Co", "Co", "Co", "Co", "Co", "Co", "Co", "Co", "Co", "Co", "Co", "Co", "Co", "Co", "Co", "Co", "Co", "Co", "Co", "Co", "Co", "Co", "Co", "Co", "Co", "Co", "Co", "Co", "Co", "Co", "Co", "Co", "Co", "Co", "Co", "Co", "Co", "Co", "Co", "Co", "Co", "Co", "Co", "Co", "Co", "Co", "Co", "Co", "Co", "Co", "Co", "Co", "Co", "Co", "Co", "Co", "Co", "Co", "Co", "Co", "Co", "Co", "Co", "Co", "Co", "Co", "Co", "Co", "Co", "Co", "Co", "Co", "Co", "Co", "Co", "Co", "Co", "Co", "Co", "Co", "Co", "Co", "Co", "Co", "Ni"], "cell": [[3.5138, 5.555806, 0.0], [-7.0276, 5.555806, 0.0], [0.0, 1.111161, 18.178242]], "positions": [[-2.839414, 10.767352, 14.234446], [-0.87128, 6.948789, 14.636279], [-2.623246, 8.614581, 15.15185], [-4.381451, 4.7516, 15.597847], [-6.180905, 6.418019, 16.339305], [-0.872412, 8.102663, 16.799103], [-2.62065, 9.74953, 17.36345], [-4.396279, 5.845231, 17.903733], [-2.627384, 6.431509, 0.331121], [-0.883436, 8.094319, 0.870343], [-2.635855, 9.758287, 1.436389], [-0.883953, 5.852537, 1.944146], [-2.642243, 7.57864, 2.551917], [-0.883309, 9.210601, 3.088524], [-6.147996, 5.337875, 3.622625], [-0.886464, 7.028472, 4.009455], [-2.713141, 7.366042, 13.094446], [-0.913358, 8.959298, 13.093435], [-2.837553, 10.777195, 11.953663], [-0.871063, 6.960455, 11.550389], [-2.624073, 8.620644, 11.040611], [-4.381156, 4.752925, 10.599913], [-2.617104, 6.444774, 9.852943], [-0.871108, 8.11598, 9.38885], [-2.625201, 9.754309, 8.813104], [-4.396135, 5.828385, 8.332643], [-2.627281, 7.578066, 7.669925], [-0.880846, 9.204143, 7.137448], [-6.148507, 5.320698, 6.604386], [-0.883314, 7.020033, 6.202203], [-2.640847, 8.596327, 5.110913], [-4.398806, 4.840271, 5.112845], [0.857298, 5.239708, 14.213412], [-4.409195, 7.105681, 14.804833], [0.824508, 3.055799, 15.151972], [-4.467982, 10.22814, 15.771084], [0.876462, 6.426215, 16.329241], [-4.403776, 8.095817, 16.909391], [0.862649, 4.175018, 17.436635], [2.621181, 5.844825, 17.948178], [-6.167102, 6.416895, 0.344392], [-4.389173, 8.103099, 0.8974], [0.866484, 4.209047, 1.455748], [-4.394057, 5.851563, 1.919309], [0.871758, 2.022503, 2.547252], [-4.398288, 9.207385, 3.099496], [0.86762, 5.340611, 3.647179], [-4.401504, 7.020824, 4.016887], [-6.108427, 7.377237, 13.095188], [-4.428257, 9.214739, 13.092408], [0.85905, 5.249521, 11.981219], [-4.408789, 7.110934, 11.382605], [0.826307, 3.060622, 11.040385], [-4.470613, 10.229057, 10.431374], [-6.183516, 6.428575, 9.84611], [-4.405852, 8.10767, 9.277845], [0.862037, 4.181992, 8.737193], [2.61946, 5.824072, 8.2775], [0.86157, 2.006471, 7.651125], [-4.391369, 9.202232, 7.096031], [0.866187, 5.329307, 6.571622], [-4.390886, 7.001837, 6.224928], [0.871237, 3.045088, 5.115781], [2.640848, 4.855147, 5.102636], [-2.423172, 5.209128, 14.227042], [2.622021, 6.940596, 14.619636], [-2.61528, 3.057795, 15.15463], [-0.831893, 4.705672, 15.802724], [-2.620201, 6.432293, 16.333185], [-0.891279, 2.508166, 16.832079], [-2.65453, 4.195394, 17.367173], [-0.881883, 5.868358, 17.948443], [0.867487, 6.427748, 0.331865], [-0.899475, 2.53639, 0.877452], [-2.644394, 4.207386, 1.434753], [2.620527, 5.846086, 1.942124], [0.869633, 7.57698, 2.548463], [-0.889832, 3.654914, 3.093559], [-2.649273, 5.340364, 3.62739], [-0.882838, 1.474158, 4.008351], [0.894823, 7.395131, 13.095571], [-0.84195, 3.609717, 13.091271], [-2.424388, 5.220165, 11.961275], [2.622151, 6.950747, 11.566146], [-2.613796, 3.063836, 11.03862], [-0.827879, 4.704708, 10.401734], [0.876198, 6.435287, 9.858338], [-0.890348, 2.51577, 9.354774], [-2.648114, 4.202239, 8.811805], [-0.87957, 5.854472, 8.278535], [0.866352, 7.573673, 7.670401], [-0.899275, 3.644216, 7.12414], [-2.646981, 5.328909, 6.606768], [-0.895492, 1.457687, 6.206339], [-2.644998, 3.041523, 5.110776], [-0.900765, 4.846051, 5.110092], [-4.394366, 5.624029, 13.097401]]}, "relaxed_by_dft_angstrom": {"symbols": ["Co", "Co", "Co", "Co", "Co", "Co", "Co", "Co", "Co", "Co", "Co", "Co", "Co", "Co", "Co", "Co", "Co", "Co", "Co", "Co", "Co", "Co", "Co", "Co", "Co", "Co", "Co", "Co", "Co", "Co", "Co", "Co", "Co", "Co", "Co", "Co", "Co", "Co", "Co", "Co", "Co", "Co", "Co", "Co", "Co", "Co", "Co", "Co", "Co", "Co", "Co", "Co", "Co", "Co", "Co", "Co", "Co", "Co", "Co", "Co", "Co", "Co", "Co", "Co", "Co", "Co", "Co", "Co", "Co", "Co", "Co", "Co", "Co", "Co", "Co", "Co", "Co", "Co", "Co", "Co", "Co", "Co", "Co", "Co", "Co", "Co", "Co", "Co", "Co", "Co", "Co", "Co", "Co", "Co", "Co", "Co", "Ni"], "cell": [[3.5138, 5.555806, 0.0], [-7.0276, 5.555806, 0.0], [0.0, 1.111161, 18.178242]], "positions": [[-2.827127, 10.755099, 14.24955], [-0.864164, 6.967458, 14.63219], [-2.636893, 8.612704, 15.148009], [-4.385043, 4.73117, 15.593152], [-6.180711, 6.424919, 16.330044], [-0.874937, 8.101854, 16.814174], [-2.626803, 9.748906, 17.358973], [-4.396901, 5.848466, 17.895912], [-2.630386, 6.431376, 0.325291], [-0.88437, 8.099483, 0.866222], [-2.636782, 9.75839, 1.433751], [-0.88568, 5.854461, 1.94012], [-2.641962, 7.578473, 2.550718], [-0.88425, 9.209096, 3.091358], [-6.147043, 5.335481, 3.621492], [-0.889618, 7.027597, 4.010521], [-2.717247, 7.347602, 13.092936], [-0.933467, 8.894749, 13.086634], [-2.828272, 10.762525, 11.937601], [-0.861649, 6.968879, 11.557412], [-2.63668, 8.614721, 11.043977], [-4.386165, 4.72918, 10.603954], [-2.615181, 6.439453, 9.867344], [-0.874125, 8.110216, 9.374235], [-2.632094, 9.750457, 8.820861], [-4.397263, 5.828673, 8.342998], [-2.629918, 7.575288, 7.675472], [-0.883056, 9.20872, 7.139575], [-6.148782, 5.315988, 6.607733], [-0.885737, 7.024628, 6.205934], [-2.64176, 8.596943, 5.111022], [-4.397514, 4.842386, 5.113384], [0.86287, 5.270634, 14.216872], [-4.413889, 7.097752, 14.787525], [0.836854, 3.07219, 15.14529], [-4.465361, 10.23229, 15.760303], [0.877511, 6.434356, 16.333711], [-4.405385, 8.09737, 16.898596], [0.86468, 4.17577, 17.431188], [2.623777, 5.849726, 17.946461], [-6.163824, 6.418487, 0.341093], [-4.3899, 8.103098, 0.892854], [0.868999, 4.210786, 1.45434], [-4.394494, 5.850091, 1.919359], [0.873962, 2.024018, 2.548881], [-4.397244, 9.209639, 3.101779], [0.868688, 5.340598, 3.643134], [-4.400012, 7.022966, 4.017002], [-6.122236, 7.336118, 13.095828], [-4.479312, 9.220522, 13.095403], [0.865152, 5.274451, 11.979172], [-4.415704, 7.098577, 11.398081], [0.836567, 3.070106, 11.04857], [-4.471414, 10.224226, 10.440142], [-6.185904, 6.431138, 9.854696], [-4.408256, 8.10015, 9.284079], [0.86295, 4.178624, 8.739984], [2.621843, 5.826177, 8.277196], [0.864315, 2.00103, 7.650994], [-4.391757, 9.203848, 7.100146], [0.867557, 5.325054, 6.577194], [-4.388465, 7.002932, 6.226139], [0.873787, 3.04629, 5.113874], [2.64203, 4.86218, 5.103044], [-2.436754, 5.20424, 14.238305], [2.621013, 6.95877, 14.62466], [-2.612752, 3.062225, 15.16119], [-0.829385, 4.709577, 15.781315], [-2.61917, 6.431724, 16.320014], [-0.886547, 2.516607, 16.839564], [-2.647501, 4.197085, 17.371569], [-0.881191, 5.869146, 17.945964], [0.868881, 6.431696, 0.334055], [-0.895554, 2.539223, 0.880147], [-2.644969, 4.207533, 1.434653], [2.623984, 5.848891, 1.940121], [0.868573, 7.577237, 2.552897], [-0.889275, 3.656775, 3.096682], [-2.648968, 5.338342, 3.625241], [-0.88081, 1.476968, 4.008328], [0.910769, 7.441932, 13.095766], [-0.790278, 3.633119, 13.093437], [-2.439564, 5.210391, 11.947481], [2.619865, 6.962821, 11.56604], [-2.613965, 3.063549, 11.030274], [-0.823338, 4.702611, 10.422079], [0.877188, 6.438306, 9.855511], [-0.886676, 2.518371, 9.346343], [-2.642555, 4.200796, 8.809626], [-0.880519, 5.851557, 8.280317], [0.865824, 7.573036, 7.668157], [-0.897453, 3.64455, 7.121085], [-2.646543, 5.326053, 6.608749], [-0.897686, 1.46291, 6.208023], [-2.646818, 3.04412, 5.107843], [-0.90114, 4.851359, 5.110619], [-4.396169, 5.588709, 13.09593]]}}, {"cell": "clean Σ5(100) twist boundary", "dft_version": "0.2.0", "k_mesh": [4, 4, 2], "energy_eV": -513145.8008726877, "stress_GPa": [[2.1205, -0.0032, 0.052], [-0.0032, 2.1253, -0.1039], [0.052, -0.1039, 0.7762]], "total_site_moment_bohr_magnetons": 195.7, "start_made_by": "relaxation in the learned potential PET-OMat", "start_angstrom": {"symbols": ["Co", "Co", "Co", "Co", "Co", "Co", "Co", "Co", "Co", "Co", "Co", "Co", "Co", "Co", "Co", "Co", "Co", "Co", "Co", "Co", "Co", "Co", "Co", "Co", "Co", "Co", "Co", "Co", "Co", "Co", "Co", "Co", "Co", "Co", "Co", "Co", "Co", "Co", "Co", "Co", "Co", "Co", "Co", "Co", "Co", "Co", "Co", "Co", "Co", "Co", "Co", "Co", "Co", "Co", "Co", "Co", "Co", "Co", "Co", "Co", "Co", "Co", "Co", "Co", "Co", "Co", "Co", "Co", "Co", "Co", "Co", "Co", "Co", "Co", "Co", "Co", "Co", "Co", "Co", "Co", "Co", "Co", "Co", "Co", "Co", "Co", "Co", "Co", "Co", "Co", "Co", "Co", "Co", "Co", "Co", "Co", "Co", "Co", "Co", "Co"], "cell": [[7.453895, -2.484632, 0.0], [2.484632, 7.453895, 0.0], [0.041411, -0.082821, 18.012229]], "positions": [[7.555285, 2.411191, 14.566749], [2.457577, 2.412761, 14.564645], [2.53662, 4.83325, 14.547994], [4.999454, 2.428413, 14.39701], [7.508661, -0.006897, 14.579157], [8.761604, 3.664341, 16.238944], [3.777966, 3.635213, 16.248772], [6.243269, 1.19243, 16.242713], [1.264661, 1.160509, 16.253542], [1.291151, 3.660859, 16.351185], [2.486001, 7.464932, 0.010518], [7.440442, 0.000803, 0.009139], [7.444361, 2.511895, 0.010707], [2.500426, 2.479785, 0.010321], [2.503322, 4.995065, 0.011922], [1.223394, 1.243916, 1.786878], [1.245772, 3.738006, 1.681547], [8.720062, 3.747938, 1.788441], [3.739682, 3.717143, 1.787354], [6.204811, 1.275381, 1.787699], [2.422438, 2.496818, 3.469056], [2.486878, 4.914631, 3.468794], [2.488417, 7.46432, 3.637353], [7.458682, 0.075435, 3.467399], [7.521989, 2.493816, 3.467871], [2.769241, 5.7717, 12.472725], [7.165768, -0.792041, 12.474829], [6.664953, 2.788164, 12.49148], [8.703415, 1.23207, 12.642464], [3.291428, 2.215989, 12.460317], [6.980185, 1.015601, 10.80053], [1.482067, 2.015431, 10.790702], [8.460918, 2.968712, 10.796761], [2.963584, 3.974241, 10.785932], [7.464391, -2.47404, 10.688289], [8.698516, 1.25148, 9.016727], [3.215246, 2.239615, 9.018106], [2.741839, 5.705359, 9.016538], [7.203685, -0.715155, 9.016925], [6.733015, 2.747258, 9.015323], [2.964139, 3.974005, 7.240367], [4.972838, 2.495453, 7.345698], [6.980726, 1.01503, 7.238804], [1.48323, 2.018467, 7.239891], [8.462793, 2.970995, 7.239546], [7.170519, -0.787765, 5.558189], [6.658802, 2.782363, 5.558451], [8.699477, 1.253781, 5.389892], [3.285895, 2.209428, 5.559846], [2.773953, 5.778308, 5.559375], [2.586021, -0.073441, 14.566749], [7.426841, 4.897393, 14.564645], [5.021252, -0.136013, 14.547994], [2.514822, 7.397676, 14.39701], [5.024029, 4.962367, 14.579157], [3.792341, 1.17971, 16.238944], [6.262598, -1.33405, 16.248772], [3.758637, 6.161694, 16.242713], [6.233924, 3.645141, 16.253542], [6.260415, 6.145491, 16.351185], [4.970633, 2.495669, 0.010518], [4.95581, 4.970066, 0.009139], [2.475097, 0.027263, 0.010707], [7.469689, 4.964416, 0.010321], [4.987954, 0.025801, 0.011922], [6.192657, 3.728548, 1.786878], [6.215035, 6.222638, 1.681547], [3.750799, 1.263307, 1.788441], [6.224313, -1.25212, 1.787354], [3.720179, 6.244645, 1.787699], [7.391701, 4.98145, 3.469056], [4.97151, -0.054632, 3.468794], [4.973049, 2.495057, 3.637353], [4.97405, 5.044698, 3.467399], [2.552725, 0.009185, 3.467871], [5.253872, 0.802436, 12.472725], [4.681136, 4.177223, 12.474829], [1.69569, 0.303532, 12.49148], [3.734152, -1.252562, 12.642464], [8.260691, 4.700621, 12.460317], [4.495553, 5.984865, 10.80053], [6.451331, 4.500063, 10.790702], [3.491655, 0.48408, 10.796761], [5.448216, -0.995022, 10.785932], [4.979759, 2.495223, 10.688289], [3.729253, -1.233151, 9.016727], [8.184509, 4.724247, 9.018106], [5.226471, 0.736095, 9.016538], [4.719053, 4.254109, 9.016925], [1.763752, 0.262626, 9.015323], [5.448771, -0.995259, 7.240367], [7.45747, -2.473811, 7.345698], [4.496095, 5.984294, 7.238804], [6.452494, 4.503098, 7.239891], [3.49353, 0.486364, 7.239546], [4.685887, 4.181498, 5.558189], [1.689539, 0.297731, 5.558451], [3.730213, -1.230851, 5.389892], [8.255159, 4.69406, 5.559846], [5.258585, 0.809045, 5.559375]]}, "relaxed_by_dft_angstrom": {"symbols": ["Co", "Co", "Co", "Co", "Co", "Co", "Co", "Co", "Co", "Co", "Co", "Co", "Co", "Co", "Co", "Co", "Co", "Co", "Co", "Co", "Co", "Co", "Co", "Co", "Co", "Co", "Co", "Co", "Co", "Co", "Co", "Co", "Co", "Co", "Co", "Co", "Co", "Co", "Co", "Co", "Co", "Co", "Co", "Co", "Co", "Co", "Co", "Co", "Co", "Co", "Co", "Co", "Co", "Co", "Co", "Co", "Co", "Co", "Co", "Co", "Co", "Co", "Co", "Co", "Co", "Co", "Co", "Co", "Co", "Co", "Co", "Co", "Co", "Co", "Co", "Co", "Co", "Co", "Co", "Co", "Co", "Co", "Co", "Co", "Co", "Co", "Co", "Co", "Co", "Co", "Co", "Co", "Co", "Co", "Co", "Co", "Co", "Co", "Co", "Co"], "cell": [[7.453895, -2.484632, 0.0], [2.484632, 7.453895, 0.0], [0.041411, -0.082821, 18.012229]], "positions": [[7.574829, 2.418711, 14.557733], [2.432145, 2.408647, 14.555177], [2.541164, 4.8124, 14.54188], [4.997622, 2.438359, 14.390403], [7.501468, 0.018266, 14.568661], [8.760157, 3.667073, 16.238679], [3.775393, 3.638, 16.252567], [6.242209, 1.196888, 16.241998], [1.262055, 1.164891, 16.256473], [1.288668, 3.663792, 16.35432], [2.48478, 7.466717, 0.010639], [7.432556, 0.006865, 0.010212], [7.447611, 2.520779, 0.010316], [2.496038, 2.474037, 0.010935], [2.510206, 4.99364, 0.011153], [1.222444, 1.245851, 1.785334], [1.245297, 3.739597, 1.678866], [8.720533, 3.748169, 1.787261], [3.738557, 3.717602, 1.785328], [6.205424, 1.27712, 1.787202], [2.399749, 2.491655, 3.476951], [2.492056, 4.89271, 3.477289], [2.486952, 7.46588, 3.64385], [7.45224, 0.099365, 3.477366], [7.544876, 2.500732, 3.477572], [2.786984, 5.782823, 12.481741], [7.147217, -0.809918, 12.484297], [6.650999, 2.804309, 12.497594], [8.710272, 1.224636, 12.649071], [3.307243, 2.195138, 12.470813], [6.981502, 1.012804, 10.800795], [1.482753, 2.0117, 10.786907], [8.463848, 2.965188, 10.797476], [2.965526, 3.969527, 10.783001], [7.465246, -2.477787, 10.685154], [8.699212, 1.249433, 9.016606], [3.215365, 2.22967, 9.017033], [2.750897, 5.702629, 9.016929], [7.196454, -0.715217, 9.016311], [6.736006, 2.75362, 9.016092], [2.965117, 3.972084, 7.241911], [4.973826, 2.494118, 7.348379], [6.981194, 1.015268, 7.239984], [1.482923, 2.017292, 7.241917], [8.464552, 2.970443, 7.240043], [7.152775, -0.802818, 5.550295], [6.644372, 2.799658, 5.549956], [8.699845, 1.251672, 5.383395], [3.301175, 2.189917, 5.549879], [2.793218, 5.792469, 5.549673], [2.605566, -0.06592, 14.557733], [7.401409, 4.893279, 14.555177], [5.025795, -0.156864, 14.54188], [2.51299, 7.407622, 14.390403], [5.016837, 4.987529, 14.568661], [3.790894, 1.182442, 16.238679], [6.260024, -1.331263, 16.252567], [3.757577, 6.166151, 16.241998], [6.231318, 3.649522, 16.256473], [6.257931, 6.148423, 16.35432], [4.969412, 2.497453, 0.010639], [4.947925, 4.976129, 0.010212], [2.478348, 0.036147, 0.010316], [7.465301, 4.958669, 0.010935], [4.994838, 0.024376, 0.011153], [6.191707, 3.730483, 1.785334], [6.21456, 6.224229, 1.678866], [3.751269, 1.263538, 1.787261], [6.223189, -1.251661, 1.785328], [3.720792, 6.246383, 1.787202], [7.369012, 4.976286, 3.476951], [4.976688, -0.076554, 3.477289], [4.971583, 2.496616, 3.64385], [4.967609, 5.068629, 3.477366], [2.575613, 0.016101, 3.477572], [5.271616, 0.813559, 12.481741], [4.662586, 4.159346, 12.484297], [1.681735, 0.319677, 12.497594], [3.741009, -1.259995, 12.649071], [8.276506, 4.679769, 12.470813], [4.49687, 5.982068, 10.800795], [6.452016, 4.496331, 10.786907], [3.494584, 0.480557, 10.797476], [5.450158, -0.999736, 10.783001], [4.980614, 2.491477, 10.685154], [3.729948, -1.235199, 9.016606], [8.184628, 4.714302, 9.017033], [5.235528, 0.733366, 9.016929], [4.711823, 4.254047, 9.016311], [1.766742, 0.268989, 9.016092], [5.449749, -0.99718, 7.241911], [7.458458, -2.475146, 7.348379], [4.496562, 5.984532, 7.239984], [6.452186, 4.501924, 7.241917], [3.495288, 0.485811, 7.240043], [4.668143, 4.166445, 5.550295], [1.675108, 0.315026, 5.549956], [3.730581, -1.232959, 5.383395], [8.270438, 4.674549, 5.549879], [5.27785, 0.823206, 5.549673]]}}, {"cell": "Σ5(100) twist boundary with one Ni", "site": "in place of one Co, 0.0 Å from site 6, with like sites only 2.45 Å apart, 12 neighbours at 2.41–2.54 Å and the next at 3.47, +0.8 µB", "energy_from_the_grain_eV": -0.102, "dft_version": "0.2.0", "k_mesh": [4, 4, 2], "energy_eV": -513859.50537667744, "stress_GPa": [[2.2254, -0.0048, 0.0184], [-0.0048, 2.2375, -0.1379], [0.0184, -0.1379, 0.8402]], "total_site_moment_bohr_magnetons": 194.61, "start_made_by": "relaxation in the learned potential PET-OMat", "start_angstrom": {"symbols": ["Co", "Co", "Co", "Co", "Co", "Co", "Co", "Co", "Co", "Co", "Co", "Co", "Co", "Co", "Co", "Co", "Co", "Co", "Co", "Co", "Co", "Co", "Co", "Co", "Co", "Co", "Co", "Co", "Co", "Co", "Co", "Co", "Co", "Co", "Co", "Co", "Co", "Co", "Co", "Co", "Co", "Co", "Co", "Ni", "Co", "Co", "Co", "Co", "Co", "Co", "Co", "Co", "Co", "Co", "Co", "Co", "Co", "Co", "Co", "Co", "Co", "Co", "Co", "Co", "Co", "Co", "Co", "Co", "Co", "Co", "Co", "Co", "Co", "Co", "Co", "Co", "Co", "Co", "Co", "Co", "Co", "Co", "Co", "Co", "Co", "Co", "Co", "Co", "Co", "Co", "Co", "Co", "Co", "Co", "Co", "Co", "Co", "Co", "Co", "Co"], "cell": [[7.453895, -2.484632, 0.0], [2.484632, 7.453895, 0.0], [0.041411, -0.082821, 18.012229]], "positions": [[7.576901, 2.418386, 14.562857], [2.431994, 2.40557, 14.55949], [2.544917, 4.80942, 14.543785], [4.99788, 2.438958, 14.395596], [7.502973, 0.018555, 14.574077], [8.76194, 3.665659, 16.242086], [3.776616, 3.636327, 16.257542], [6.243139, 1.196235, 16.246632], [1.262185, 1.163049, 16.262793], [1.2904, 3.662705, 16.358835], [2.484319, 7.464382, 0.015875], [7.432906, 0.005687, 0.015255], [7.448635, 2.519041, 0.015189], [2.496484, 2.472515, 0.015707], [2.51039, 4.992255, 0.016206], [1.222388, 1.242375, 1.787412], [1.246228, 3.737192, 1.68462], [8.719695, 3.744793, 1.794515], [3.738105, 3.715554, 1.790237], [6.204909, 1.275436, 1.791554], [2.400325, 2.485229, 3.479096], [2.491266, 4.889459, 3.48515], [2.485505, 7.464755, 3.647434], [7.453234, 0.09463, 3.475184], [7.54124, 2.495267, 3.481435], [2.785522, 5.789796, 12.485782], [7.149686, -0.802324, 12.487904], [6.651806, 2.812896, 12.50503], [8.710105, 1.230471, 12.653155], [3.306042, 2.203996, 12.474342], [6.981595, 1.021782, 10.807912], [1.483316, 2.018965, 10.791304], [8.46355, 2.974161, 10.803393], [2.965625, 3.978478, 10.787636], [7.466159, -2.469752, 10.690218], [8.698166, 1.263718, 9.027852], [3.219855, 2.23906, 9.027132], [2.751319, 5.712186, 9.021159], [7.193246, -0.705028, 9.027144], [6.736423, 2.763665, 9.020463], [2.966806, 3.982742, 7.244987], [4.97682, 2.501656, 7.353392], [6.981071, 1.025209, 7.241878], [1.484524, 2.026466, 7.250366], [8.466517, 2.979157, 7.243292], [7.157927, -0.792666, 5.55205], [6.648142, 2.812064, 5.553388], [8.70145, 1.257696, 5.384446], [3.304207, 2.201121, 5.553212], [2.795467, 5.80279, 5.554766], [2.606096, -0.068349, 14.563142], [7.403132, 4.892757, 14.559992], [5.026893, -0.157468, 14.545778], [2.514621, 7.408482, 14.394919], [5.02105, 4.986023, 14.574436], [3.791316, 1.180653, 16.243331], [6.261213, -1.33228, 16.257411], [3.758814, 6.164154, 16.246164], [6.232607, 3.648205, 16.262596], [6.259425, 6.147313, 16.359972], [4.969557, 2.495933, 0.015721], [4.94845, 4.97458, 0.015396], [2.478905, 0.033714, 0.015357], [7.466141, 4.95667, 0.015867], [4.995494, 0.022674, 0.016015], [6.191832, 3.728753, 1.788815], [6.215502, 6.221549, 1.684202], [3.751262, 1.260853, 1.792363], [6.22272, -1.254552, 1.789976], [3.719879, 6.24301, 1.79244], [7.368884, 4.973146, 3.483582], [4.977051, -0.077089, 3.482055], [4.96901, 2.497767, 3.648842], [4.967568, 5.06366, 3.480588], [2.574575, 0.010094, 3.478289], [5.271156, 0.819722, 12.486874], [4.661875, 4.166615, 12.488623], [1.683618, 0.326138, 12.502972], [3.740353, -1.25461, 12.654237], [8.275765, 4.689451, 12.474787], [4.497524, 5.989345, 10.805744], [6.452263, 4.503744, 10.790694], [3.49589, 0.488465, 10.804375], [5.450427, -0.991598, 10.788331], [4.981559, 2.500276, 10.690763], [3.730657, -1.226155, 9.021517], [8.184909, 4.723826, 9.020716], [5.236289, 0.742226, 9.02232], [4.712606, 4.263522, 9.019622], [1.769878, 0.274986, 9.026206], [5.449577, -0.985394, 7.246005], [7.462035, -2.463573, 7.354271], [4.497316, 5.994881, 7.244976], [6.45353, 4.5115, 7.247312], [3.497994, 0.495349, 7.241323], [4.670928, 4.172937, 5.558054], [1.675447, 0.326933, 5.545457], [3.727785, -1.225644, 5.388178], [8.273154, 4.68828, 5.557885], [5.279717, 0.832565, 5.551791]]}, "relaxed_by_dft_angstrom": {"symbols": ["Co", "Co", "Co", "Co", "Co", "Co", "Co", "Co", "Co", "Co", "Co", "Co", "Co", "Co", "Co", "Co", "Co", "Co", "Co", "Co", "Co", "Co", "Co", "Co", "Co", "Co", "Co", "Co", "Co", "Co", "Co", "Co", "Co", "Co", "Co", "Co", "Co", "Co", "Co", "Co", "Co", "Co", "Co", "Ni", "Co", "Co", "Co", "Co", "Co", "Co", "Co", "Co", "Co", "Co", "Co", "Co", "Co", "Co", "Co", "Co", "Co", "Co", "Co", "Co", "Co", "Co", "Co", "Co", "Co", "Co", "Co", "Co", "Co", "Co", "Co", "Co", "Co", "Co", "Co", "Co", "Co", "Co", "Co", "Co", "Co", "Co", "Co", "Co", "Co", "Co", "Co", "Co", "Co", "Co", "Co", "Co", "Co", "Co", "Co", "Co"], "cell": [[7.453895, -2.484632, 0.0], [2.484632, 7.453895, 0.0], [0.041411, -0.082821, 18.012229]], "positions": [[7.567217, 2.41666, 14.568127], [2.437643, 2.40866, 14.558376], [2.539233, 4.821748, 14.547394], [4.998565, 2.435244, 14.392255], [7.502183, 0.014132, 14.576387], [8.758468, 3.666922, 16.244001], [3.774114, 3.638593, 16.255041], [6.241788, 1.19482, 16.250168], [1.263035, 1.165417, 16.261407], [1.289393, 3.663206, 16.356617], [2.483914, 7.467041, 0.015284], [7.433982, 0.006701, 0.014856], [7.44803, 2.517544, 0.016199], [2.495923, 2.476751, 0.015706], [2.506756, 4.993272, 0.01672], [1.223247, 1.246926, 1.787651], [1.244979, 3.737751, 1.687145], [8.718221, 3.747162, 1.794231], [3.736465, 3.719326, 1.792315], [6.204365, 1.275314, 1.788958], [2.401018, 2.487481, 3.490478], [2.487503, 4.898677, 3.481212], [2.490882, 7.469361, 3.65359], [7.452984, 0.09175, 3.476828], [7.533918, 2.4954, 3.477455], [2.78576, 5.784741, 12.480782], [7.154442, -0.796993, 12.485291], [6.660157, 2.807542, 12.501108], [8.708655, 1.235291, 12.654137], [3.303558, 2.204863, 12.469398], [6.981754, 1.021589, 10.804345], [1.483786, 2.018872, 10.7925], [8.466191, 2.97478, 10.797436], [2.968683, 3.978338, 10.786873], [7.467787, -2.471776, 10.690398], [8.702631, 1.25644, 9.022218], [3.219351, 2.237309, 9.020884], [2.750358, 5.711334, 9.020197], [7.199597, -0.708717, 9.019717], [6.736408, 2.761291, 9.020144], [2.968046, 3.97594, 7.245179], [4.97977, 2.4978, 7.352174], [6.984608, 1.021672, 7.242465], [1.484433, 2.025681, 7.248294], [8.469166, 2.978151, 7.239108], [7.165963, -0.781734, 5.56334], [6.652615, 2.806316, 5.557233], [8.698145, 1.262912, 5.39035], [3.293347, 2.201718, 5.566857], [2.793631, 5.792022, 5.559063], [2.599593, -0.066422, 14.566496], [7.405774, 4.891445, 14.558857], [5.026119, -0.149965, 14.545763], [2.513836, 7.405381, 14.392094], [5.016295, 4.98355, 14.576599], [3.789892, 1.182051, 16.243788], [6.259295, -1.331001, 16.255552], [3.757535, 6.165257, 16.249671], [6.230888, 3.649635, 16.262381], [6.258883, 6.147637, 16.355734], [4.968157, 2.497837, 0.01546], [4.948826, 4.976347, 0.015202], [2.479012, 0.033591, 0.015526], [7.464426, 4.9601, 0.015793], [4.991092, 0.022511, 0.016728], [6.190363, 3.731615, 1.788319], [6.213764, 6.222312, 1.6874], [3.74965, 1.26458, 1.793516], [6.221729, -1.253334, 1.791553], [3.719295, 6.246871, 1.791031], [7.371791, 4.971257, 3.485696], [4.976242, -0.073146, 3.480657], [4.97328, 2.497533, 3.653075], [4.964753, 5.063854, 3.482544], [2.570307, 0.015212, 3.475933], [5.268626, 0.816583, 12.480591], [4.666991, 4.167945, 12.487362], [1.68942, 0.320768, 12.498547], [3.736932, -1.252278, 12.65506], [8.276812, 4.691589, 12.471739], [4.497751, 5.987895, 10.800393], [6.454004, 4.502642, 10.789565], [3.49757, 0.486427, 10.800044], [5.453806, -0.992852, 10.787125], [4.981529, 2.498068, 10.689342], [3.733774, -1.229771, 9.020861], [8.189347, 4.723593, 9.017571], [5.237994, 0.741094, 9.0228], [4.71561, 4.260487, 9.019582], [1.767847, 0.274815, 9.020937], [5.445259, -0.987354, 7.244057], [7.467663, -2.461492, 7.350971], [4.49781, 5.984781, 7.247619], [6.455348, 4.507879, 7.248281], [3.493781, 0.494519, 7.243526], [4.675744, 4.171914, 5.561194], [1.684326, 0.316031, 5.555239], [3.726212, -1.224102, 5.386736], [8.270511, 4.693279, 5.564463], [5.276035, 0.827367, 5.554175]]}}, {"cell": "Σ5(100) twist boundary with one Ni", "site": "in place of one Co, 0.0 Å from site 5, 12 neighbours at 2.53–2.56 Å and the next at 3.46, +0.7 µB", "energy_from_the_grain_eV": -0.086, "dft_version": "0.2.0", "k_mesh": [4, 4, 2], "energy_eV": -513859.48972204037, "stress_GPa": [[2.2889, -0.004, 0.0455], [-0.004, 2.2939, -0.0861], [0.0455, -0.0861, 0.8657]], "total_site_moment_bohr_magnetons": 194.38, "start_made_by": "relaxation in the learned potential PET-OMat", "start_angstrom": {"symbols": ["Co", "Co", "Co", "Co", "Co", "Co", "Co", "Co", "Co", "Co", "Co", "Co", "Co", "Co", "Co", "Co", "Co", "Co", "Co", "Co", "Co", "Co", "Ni", "Co", "Co", "Co", "Co", "Co", "Co", "Co", "Co", "Co", "Co", "Co", "Co", "Co", "Co", "Co", "Co", "Co", "Co", "Co", "Co", "Co", "Co", "Co", "Co", "Co", "Co", "Co", "Co", "Co", "Co", "Co", "Co", "Co", "Co", "Co", "Co", "Co", "Co", "Co", "Co", "Co", "Co", "Co", "Co", "Co", "Co", "Co", "Co", "Co", "Co", "Co", "Co", "Co", "Co", "Co", "Co", "Co", "Co", "Co", "Co", "Co", "Co", "Co", "Co", "Co", "Co", "Co", "Co", "Co", "Co", "Co", "Co", "Co", "Co", "Co", "Co", "Co"], "cell": [[7.453895, -2.484632, 0.0], [2.484632, 7.453895, 0.0], [0.041411, -0.082821, 18.012229]], "positions": [[7.57766, 2.421289, 14.562602], [2.433018, 2.40856, 14.559877], [2.545203, 4.811665, 14.544447], [4.998704, 2.440503, 14.395147], [7.503314, 0.021076, 14.573364], [8.762925, 3.668696, 16.243011], [3.777903, 3.639922, 16.258225], [6.24343, 1.198563, 16.246831], [1.262421, 1.166249, 16.262391], [1.290833, 3.665848, 16.360082], [2.485587, 7.468588, 0.015143], [7.433695, 0.008587, 0.014874], [7.449597, 2.52319, 0.016461], [2.496688, 2.475519, 0.017021], [2.511284, 4.996353, 0.016267], [1.222807, 1.248627, 1.791995], [1.246113, 3.74132, 1.682856], [8.720856, 3.748861, 1.795531], [3.740336, 3.720168, 1.790531], [6.20512, 1.277764, 1.792703], [2.401524, 2.494911, 3.482132], [2.489451, 4.890324, 3.480644], [2.4876, 7.468988, 3.658671], [7.45652, 0.10498, 3.480657], [7.543304, 2.49925, 3.482365], [2.785187, 5.787356, 12.485246], [7.14809, -0.805208, 12.488297], [6.651065, 2.808862, 12.503178], [8.709563, 1.228526, 12.65316], [3.306614, 2.200844, 12.474587], [6.981333, 1.017623, 10.805015], [1.48258, 2.016197, 10.791119], [8.463134, 2.969864, 10.802102], [2.965486, 3.974646, 10.786774], [7.46515, -2.472582, 10.690057], [8.698952, 1.255169, 9.020553], [3.215348, 2.234906, 9.021646], [2.750589, 5.708506, 9.021294], [7.196442, -0.710338, 9.020705], [6.736309, 2.759693, 9.020565], [2.96578, 3.978963, 7.244476], [4.974755, 2.499289, 7.354518], [6.981873, 1.019676, 7.242183], [1.482167, 2.022429, 7.246392], [8.466212, 2.976182, 7.243385], [7.148447, -0.795038, 5.553771], [6.644114, 2.803788, 5.553805], [8.700911, 1.257091, 5.388449], [3.303054, 2.197673, 5.555041], [2.800074, 5.795627, 5.551594], [2.606839, -0.065808, 14.563126], [7.403725, 4.895842, 14.56007], [5.026687, -0.154837, 14.546667], [2.514819, 7.409862, 14.394486], [5.021474, 4.98808, 14.574245], [3.791269, 1.184171, 16.244016], [6.261715, -1.329548, 16.257743], [3.759592, 6.167445, 16.246472], [6.234083, 3.650832, 16.26266], [6.25977, 6.150379, 16.361566], [4.970477, 2.499248, 0.016679], [4.948638, 4.978565, 0.016749], [2.478856, 0.037955, 0.015238], [7.467394, 4.960674, 0.015958], [4.996839, 0.025941, 0.01764], [6.193224, 3.73088, 1.790143], [6.215623, 6.226029, 1.683112], [3.750727, 1.26612, 1.792958], [6.223252, -1.250265, 1.792801], [3.722457, 6.248374, 1.794429], [7.364823, 4.980485, 3.481123], [4.975391, -0.073292, 3.482405], [4.971403, 2.499573, 3.647926], [4.970113, 5.06873, 3.481713], [2.580568, 0.014246, 3.48125], [5.271072, 0.817017, 12.486177], [4.661647, 4.165378, 12.488619], [1.683353, 0.323535, 12.502596], [3.740919, -1.255537, 12.653781], [8.275031, 4.685035, 12.474268], [4.497084, 5.987233, 10.805147], [6.451634, 4.500669, 10.791201], [3.494735, 0.48601, 10.8014], [5.450045, -0.994731, 10.78735], [4.980728, 2.496852, 10.690404], [3.729936, -1.229371, 9.020763], [8.185026, 4.719981, 9.021284], [5.235947, 0.738756, 9.021419], [4.71151, 4.259937, 9.021029], [1.766429, 0.274493, 9.020333], [5.450781, -0.992582, 7.245434], [7.459386, -2.469926, 7.352844], [4.496282, 5.991436, 7.243926], [6.453995, 4.507416, 7.244868], [3.494272, 0.490849, 7.242469], [4.671516, 4.170286, 5.555308], [1.677891, 0.327036, 5.552033], [3.730288, -1.227728, 5.388579], [8.269421, 4.674766, 5.553165], [5.276367, 0.829756, 5.553729]]}, "relaxed_by_dft_angstrom": {"symbols": ["Co", "Co", "Co", "Co", "Co", "Co", "Co", "Co", "Co", "Co", "Co", "Co", "Co", "Co", "Co", "Co", "Co", "Co", "Co", "Co", "Co", "Co", "Ni", "Co", "Co", "Co", "Co", "Co", "Co", "Co", "Co", "Co", "Co", "Co", "Co", "Co", "Co", "Co", "Co", "Co", "Co", "Co", "Co", "Co", "Co", "Co", "Co", "Co", "Co", "Co", "Co", "Co", "Co", "Co", "Co", "Co", "Co", "Co", "Co", "Co", "Co", "Co", "Co", "Co", "Co", "Co", "Co", "Co", "Co", "Co", "Co", "Co", "Co", "Co", "Co", "Co", "Co", "Co", "Co", "Co", "Co", "Co", "Co", "Co", "Co", "Co", "Co", "Co", "Co", "Co", "Co", "Co", "Co", "Co", "Co", "Co", "Co", "Co", "Co", "Co"], "cell": [[7.453895, -2.484632, 0.0], [2.484632, 7.453895, 0.0], [0.041411, -0.082821, 18.012229]], "positions": [[7.569423, 2.421614, 14.567435], [2.438491, 2.411626, 14.560611], [2.539695, 4.824337, 14.54928], [4.999199, 2.436859, 14.393232], [7.502783, 0.016785, 14.577226], [8.759908, 3.670973, 16.24783], [3.775048, 3.642626, 16.256515], [6.243531, 1.198195, 16.250602], [1.262906, 1.168372, 16.263637], [1.289629, 3.666853, 16.359031], [2.484898, 7.470933, 0.01167], [7.434544, 0.009981, 0.016569], [7.447004, 2.520422, 0.015415], [2.497235, 2.482133, 0.016026], [2.508513, 4.997319, 0.018361], [1.21661, 1.249872, 1.793833], [1.245279, 3.743381, 1.685032], [8.726738, 3.752627, 1.795639], [3.74374, 3.729618, 1.793114], [6.20071, 1.27342, 1.793163], [2.408211, 2.506255, 3.476965], [2.489431, 4.919888, 3.478319], [2.488161, 7.468877, 3.641349], [7.454404, 0.081524, 3.479328], [7.536314, 2.494824, 3.476607], [2.785745, 5.782842, 12.482282], [7.149925, -0.802048, 12.488623], [6.657444, 2.802229, 12.500629], [8.70829, 1.2319, 12.656116], [3.305014, 2.202056, 12.472456], [6.981823, 1.015631, 10.803652], [1.483759, 2.015104, 10.792564], [8.464617, 2.969704, 10.799016], [2.96741, 3.973539, 10.787492], [7.466486, -2.473647, 10.692069], [8.700904, 1.252218, 9.019446], [3.218404, 2.23434, 9.020933], [2.750789, 5.707036, 9.02041], [7.199425, -0.713437, 9.019912], [6.734807, 2.755306, 9.019166], [2.96697, 3.974143, 7.246359], [4.974828, 2.496986, 7.34683], [6.982083, 1.018526, 7.244762], [1.485224, 2.020203, 7.24843], [8.464924, 2.973308, 7.24792], [7.156863, -0.799102, 5.558271], [6.650917, 2.803729, 5.553103], [8.700742, 1.256054, 5.383359], [3.297614, 2.190963, 5.552254], [2.792171, 5.793644, 5.558336], [2.600146, -0.064062, 14.568196], [7.407628, 4.89685, 14.561445], [5.026189, -0.146187, 14.548101], [2.513732, 7.406317, 14.394098], [5.016676, 4.986652, 14.576685], [3.789988, 1.185296, 16.245778], [6.260534, -1.327827, 16.258465], [3.757805, 6.168987, 16.252212], [6.232852, 3.653678, 16.26208], [6.258907, 6.151179, 16.358943], [4.969698, 2.501768, 0.020565], [4.952243, 4.978792, 0.014934], [2.478396, 0.038268, 0.016993], [7.465768, 4.964347, 0.017654], [4.990649, 0.028585, 0.016778], [6.199713, 3.729907, 1.792185], [6.214437, 6.227984, 1.685103], [3.743493, 1.27288, 1.794036], [6.223598, -1.253608, 1.794604], [3.720678, 6.256647, 1.794978], [7.391432, 4.982913, 3.478991], [4.966181, -0.063212, 3.476154], [4.973768, 2.499689, 3.648684], [4.97755, 5.06482, 3.477516], [2.552978, 0.018077, 3.478506], [5.268234, 0.813506, 12.481883], [4.667481, 4.167087, 12.488321], [1.687777, 0.320082, 12.501658], [3.738722, -1.253128, 12.65598], [8.274369, 4.684788, 12.472966], [4.497511, 5.985451, 10.803487], [6.453465, 4.499316, 10.792772], [3.494679, 0.485242, 10.799566], [5.451613, -0.996231, 10.787228], [4.981728, 2.495553, 10.691547], [3.731545, -1.232356, 9.019476], [8.186964, 4.719047, 9.021013], [5.235399, 0.738481, 9.020477], [4.714704, 4.254958, 9.019957], [1.766389, 0.270628, 9.01918], [5.451185, -0.993534, 7.24921], [7.459433, -2.472311, 7.347556], [4.49812, 5.986167, 7.247397], [6.452864, 4.504403, 7.245939], [3.497323, 0.48922, 7.245013], [4.667901, 4.174055, 5.552769], [1.678093, 0.314544, 5.558752], [3.732452, -1.228744, 5.383275], [8.270581, 4.679632, 5.558102], [5.281022, 0.820653, 5.552642]]}}, {"cell": "Σ5(100) twist boundary with one Ni", "site": "in place of one Co, 0.0 Å from site 2, 11 neighbours at 2.31–2.95 Å and the next at 3.39, +0.8 µB", "energy_from_the_grain_eV": -0.056, "dft_version": "0.2.0", "k_mesh": [4, 4, 2], "energy_eV": -513859.45931868575, "stress_GPa": [[2.2206, 0.003, -0.0032], [0.003, 2.2803, -0.1182], [-0.0032, -0.1182, 0.7817]], "total_site_moment_bohr_magnetons": 194.53, "start_made_by": "relaxation in the learned potential PET-OMat", "start_angstrom": {"symbols": ["Co", "Co", "Co", "Co", "Co", "Co", "Co", "Co", "Co", "Co", "Co", "Co", "Co", "Co", "Co", "Co", "Co", "Co", "Co", "Co", "Co", "Co", "Co", "Co", "Co", "Co", "Co", "Co", "Co", "Co", "Co", "Co", "Co", "Co", "Co", "Co", "Co", "Co", "Co", "Co", "Co", "Co", "Co", "Co", "Co", "Co", "Co", "Co", "Co", "Co", "Co", "Co", "Ni", "Co", "Co", "Co", "Co", "Co", "Co", "Co", "Co", "Co", "Co", "Co", "Co", "Co", "Co", "Co", "Co", "Co", "Co", "Co", "Co", "Co", "Co", "Co", "Co", "Co", "Co", "Co", "Co", "Co", "Co", "Co", "Co", "Co", "Co", "Co", "Co", "Co", "Co", "Co", "Co", "Co", "Co", "Co", "Co", "Co", "Co", "Co"], "cell": [[7.453895, -2.484632, 0.0], [2.484632, 7.453895, 0.0], [0.041411, -0.082821, 18.012229]], "positions": [[7.596888, 2.386079, 14.561126], [2.456205, 2.366567, 14.562854], [2.584086, 4.772873, 14.525913], [5.013242, 2.414078, 14.392471], [7.551966, -0.02685, 14.592417], [8.793578, 3.627587, 16.238788], [3.803043, 3.600833, 16.262597], [6.272303, 1.160552, 16.239299], [1.291774, 1.123061, 16.274561], [1.324249, 3.633098, 16.356551], [2.512827, 7.426847, 0.016118], [7.462683, -0.026193, 0.015538], [7.479224, 2.48212, 0.01583], [2.526709, 2.435038, 0.014698], [2.541217, 4.958169, 0.0167], [1.252196, 1.206191, 1.778515], [1.27913, 3.708359, 1.685178], [8.749579, 3.709892, 1.799502], [3.765332, 3.68056, 1.784452], [6.23256, 1.239074, 1.797591], [2.42364, 2.452127, 3.478231], [2.531504, 4.854251, 3.500052], [2.498118, 7.442199, 3.646317], [7.493419, 0.056969, 3.466185], [7.565409, 2.462355, 3.482171], [2.752221, 5.818605, 12.48214], [7.100289, -0.76364, 12.499619], [6.634677, 2.854985, 12.519273], [8.685448, 1.247479, 12.652407], [3.277948, 2.254824, 12.461443], [6.948819, 1.056609, 10.81333], [1.449186, 2.053559, 10.790649], [8.433722, 3.005924, 10.80421], [2.93693, 4.015351, 10.775864], [7.442429, -2.429587, 10.695883], [8.668382, 1.29324, 9.021102], [3.189343, 2.273128, 9.022682], [2.722417, 5.751262, 9.022666], [7.167538, -0.669429, 9.021381], [6.709351, 2.797041, 9.021478], [2.936274, 4.017646, 7.256936], [4.953087, 2.54214, 7.352803], [6.951968, 1.060474, 7.236181], [1.453811, 2.059166, 7.249542], [8.434794, 3.012638, 7.24191], [7.116316, -0.760608, 5.551778], [6.622776, 2.852536, 5.535307], [8.678472, 1.275196, 5.388815], [3.278852, 2.243836, 5.569529], [2.758556, 5.832111, 5.557553], [2.618699, -0.103929, 14.561901], [7.430766, 4.843118, 14.56793], [5.071691, -0.191123, 14.526051], [2.529589, 7.382276, 14.399756], [5.060596, 4.94149, 14.584746], [3.821161, 1.141924, 16.234896], [6.287705, -1.368514, 16.25942], [3.787791, 6.12485, 16.240752], [6.261499, 3.608572, 16.273485], [6.294783, 6.11616, 16.352101], [4.997071, 2.457399, 0.018], [4.979584, 4.942725, 0.015347], [2.511101, -0.004659, 0.016402], [7.495142, 4.92191, 0.01694], [5.025195, -0.010295, 0.017002], [6.220687, 3.691027, 1.779454], [6.250005, 6.192484, 1.686205], [3.780177, 1.22338, 1.798947], [6.250818, -1.287062, 1.783923], [3.749028, 6.207927, 1.798062], [7.392278, 4.936568, 3.478934], [5.017669, -0.115141, 3.501082], [4.982931, 2.472318, 3.646869], [5.007322, 5.026209, 3.46654], [2.596704, -0.022282, 3.482703], [5.227911, 0.863694, 12.466237], [4.630392, 4.204377, 12.489104], [1.657241, 0.376982, 12.523067], [3.719666, -1.235301, 12.65196], [8.252856, 4.728029, 12.464186], [4.46888, 6.02917, 10.815629], [6.423558, 4.539037, 10.790049], [3.462665, 0.525241, 10.804752], [5.420347, -0.954776, 10.776389], [4.95945, 2.538191, 10.693818], [3.698536, -1.19025, 9.022466], [8.159193, 4.757305, 9.022635], [5.206275, 0.780335, 9.020974], [4.68394, 4.302291, 9.020895], [1.738619, 0.312981, 9.021873], [5.420429, -0.952043, 7.256786], [7.437856, -2.427587, 7.351723], [4.467584, 6.029771, 7.23631], [6.42391, 4.543612, 7.249985], [3.464318, 0.528477, 7.241891], [4.633535, 4.208074, 5.552465], [1.652919, 0.368782, 5.53492], [3.709383, -1.209047, 5.389291], [8.248645, 4.727254, 5.569324], [5.241638, 0.863497, 5.558744]]}, "relaxed_by_dft_angstrom": {"symbols": ["Co", "Co", "Co", "Co", "Co", "Co", "Co", "Co", "Co", "Co", "Co", "Co", "Co", "Co", "Co", "Co", "Co", "Co", "Co", "Co", "Co", "Co", "Co", "Co", "Co", "Co", "Co", "Co", "Co", "Co", "Co", "Co", "Co", "Co", "Co", "Co", "Co", "Co", "Co", "Co", "Co", "Co", "Co", "Co", "Co", "Co", "Co", "Co", "Co", "Co", "Co", "Co", "Ni", "Co", "Co", "Co", "Co", "Co", "Co", "Co", "Co", "Co", "Co", "Co", "Co", "Co", "Co", "Co", "Co", "Co", "Co", "Co", "Co", "Co", "Co", "Co", "Co", "Co", "Co", "Co", "Co", "Co", "Co", "Co", "Co", "Co", "Co", "Co", "Co", "Co", "Co", "Co", "Co", "Co", "Co", "Co", "Co", "Co", "Co", "Co"], "cell": [[7.453895, -2.484632, 0.0], [2.484632, 7.453895, 0.0], [0.041411, -0.082821, 18.012229]], "positions": [[7.581715, 2.397184, 14.565769], [2.463867, 2.368048, 14.565303], [2.576416, 4.781557, 14.530728], [5.003907, 2.413479, 14.387804], [7.547369, -0.017349, 14.589341], [8.789376, 3.637683, 16.237197], [3.798089, 3.606362, 16.264663], [6.264908, 1.165245, 16.23716], [1.289838, 1.129739, 16.271479], [1.318824, 3.640307, 16.354339], [2.507266, 7.436387, 0.015722], [7.46207, -0.019236, 0.01333], [7.476401, 2.487799, 0.016949], [2.5228, 2.443148, 0.015498], [2.535468, 4.96484, 0.01563], [1.248055, 1.215684, 1.777848], [1.273278, 3.714456, 1.68577], [8.74505, 3.718021, 1.799744], [3.761381, 3.686294, 1.781725], [6.229198, 1.246366, 1.796612], [2.423232, 2.457406, 3.479999], [2.529307, 4.863933, 3.495526], [2.496599, 7.45459, 3.65056], [7.488754, 0.061861, 3.467209], [7.556476, 2.468917, 3.479513], [2.750798, 5.807758, 12.477385], [7.104344, -0.770353, 12.504442], [6.639511, 2.831703, 12.513302], [8.691179, 1.244008, 12.654398], [3.282893, 2.253452, 12.462144], [6.952274, 1.046305, 10.813446], [1.454485, 2.048242, 10.791161], [8.43669, 2.997814, 10.800761], [2.943586, 4.008421, 10.774739], [7.445005, -2.437235, 10.698222], [8.672482, 1.283488, 9.020748], [3.195054, 2.267414, 9.022618], [2.723829, 5.74667, 9.022388], [7.173469, -0.677283, 9.022028], [6.711486, 2.786667, 9.02096], [2.941127, 4.010192, 7.258867], [4.955851, 2.534156, 7.350512], [6.954891, 1.051232, 7.235049], [1.457946, 2.051116, 7.249925], [8.438404, 3.005345, 7.243494], [7.122304, -0.763834, 5.552548], [6.630602, 2.839341, 5.543382], [8.689259, 1.267254, 5.387218], [3.279027, 2.239458, 5.5704], [2.754277, 5.820726, 5.561912], [2.613277, -0.102828, 14.56953], [7.431958, 4.87235, 14.565385], [5.066582, -0.151725, 14.539375], [2.534921, 7.380467, 14.400232], [5.052696, 4.946, 14.58766], [3.816786, 1.147172, 16.236986], [6.285224, -1.356361, 16.252278], [3.782734, 6.127844, 16.246958], [6.260272, 3.618148, 16.269548], [6.294945, 6.127459, 16.349674], [4.994129, 2.465928, 0.01851], [4.98055, 4.94971, 0.014344], [2.505703, -0.001099, 0.016115], [7.492969, 4.930289, 0.013988], [5.020444, -0.005623, 0.021619], [6.217482, 3.700003, 1.777356], [6.245434, 6.198986, 1.685263], [3.776386, 1.229292, 1.796829], [6.246591, -1.278838, 1.782476], [3.745513, 6.214894, 1.797134], [7.392084, 4.943386, 3.48013], [5.012672, -0.103342, 3.493338], [4.981248, 2.485207, 3.649321], [5.004231, 5.030773, 3.466403], [2.58622, -0.01594, 3.47859], [5.219784, 0.839723, 12.45546], [4.642894, 4.204694, 12.487799], [1.669276, 0.367302, 12.519078], [3.723817, -1.236351, 12.660333], [8.251953, 4.717909, 12.464974], [4.472748, 6.022349, 10.814053], [6.427755, 4.530686, 10.791157], [3.463119, 0.521333, 10.799703], [5.422949, -0.966992, 10.778674], [4.961533, 2.530325, 10.692492], [3.703036, -1.199888, 9.02166], [8.164708, 4.750877, 9.022913], [5.208368, 0.775042, 9.021987], [4.690129, 4.295062, 9.020946], [1.740274, 0.303886, 9.021154], [5.425787, -0.960091, 7.259067], [7.439981, -2.435435, 7.349917], [4.470373, 6.021518, 7.23488], [6.42775, 4.53598, 7.250637], [3.468931, 0.521394, 7.242995], [4.638549, 4.206842, 5.553064], [1.662412, 0.35571, 5.542895], [3.720362, -1.216873, 5.386898], [8.246981, 4.723019, 5.570263], [5.239292, 0.850802, 5.561542]]}}, {"cell": "Σ5(100) twist boundary with one Ni", "site": "interstitial, with the grains slid, 11 neighbours at 2.21–2.79 Å and the next at 3.37, +0.8 µB", "energy_from_the_grain_eV": 0.717, "dft_version": "0.2.0", "k_mesh": [4, 4, 2], "energy_eV": -518990.20473204064, "stress_GPa": [[0.0996, -0.1766, -0.3147], [-0.1766, 0.0365, 0.2621], [-0.3147, 0.2621, -0.8273]], "total_site_moment_bohr_magnetons": 195.76, "start_made_by": "relaxation in the learned potential PET-OMat", "start_angstrom": {"symbols": ["Co", "Co", "Co", "Co", "Co", "Co", "Co", "Co", "Co", "Co", "Co", "Co", "Co", "Co", "Co", "Co", "Co", "Co", "Co", "Co", "Co", "Co", "Co", "Co", "Co", "Co", "Co", "Co", "Co", "Co", "Co", "Co", "Co", "Co", "Co", "Co", "Co", "Co", "Co", "Co", "Co", "Co", "Co", "Co", "Co", "Co", "Co", "Co", "Co", "Co", "Co", "Co", "Co", "Co", "Co", "Co", "Co", "Co", "Co", "Co", "Co", "Co", "Co", "Co", "Co", "Co", "Co", "Co", "Co", "Co", "Co", "Co", "Co", "Co", "Co", "Co", "Co", "Co", "Co", "Co", "Co", "Co", "Co", "Co", "Co", "Co", "Co", "Co", "Co", "Co", "Co", "Co", "Co", "Co", "Co", "Co", "Co", "Co", "Co", "Co", "Ni"], "cell": [[7.453895, -2.484632, 0.0], [2.484632, 7.453895, 0.0], [0.041411, -0.082821, 18.012229]], "positions": [[7.6182, 2.131926, 14.554959], [2.580038, 2.081594, 14.583086], [2.715451, 4.534776, 14.414459], [5.089997, 2.207643, 14.469423], [7.684345, -0.315337, 14.573181], [8.878496, 3.35181, 16.216947], [3.888864, 3.379639, 16.258024], [6.358489, 0.892329, 16.21336], [1.391579, 0.878461, 16.311957], [1.427779, 3.394589, 16.282641], [2.602974, 7.157312, -0.037834], [7.576914, -0.231713, -0.002995], [7.582435, 2.215013, 0.004486], [2.596912, 2.230343, 0.014518], [2.604719, 4.683595, 0.01662], [1.363185, 0.928435, 1.627002], [1.269695, 3.551519, 1.918118], [8.868304, 3.483377, 1.696252], [3.841427, 3.457005, 1.715866], [6.278129, 0.926446, 1.683664], [2.402617, 2.109017, 3.469573], [2.948179, 4.408897, 3.735069], [2.665089, 7.07536, 3.527068], [7.577412, -0.56653, 3.425055], [8.408869, 3.041613, 3.933552], [2.612383, 5.98384, 12.487058], [6.992841, -0.493259, 12.458901], [6.549163, 3.104702, 12.63185], [8.602042, 1.435338, 12.574937], [3.177052, 2.536653, 12.477081], [6.830452, 1.292798, 10.829233], [1.365919, 2.253485, 10.791107], [8.311422, 3.240529, 10.835897], [2.827601, 4.240948, 10.723931], [7.352995, -2.203696, 10.7648], [8.54523, 1.513513, 9.045155], [3.105077, 2.47657, 9.048416], [2.612672, 5.9959, 9.041641], [7.066044, -0.452992, 9.043949], [6.6025, 3.02163, 9.044262], [2.838709, 4.234628, 7.359852], [4.86314, 2.77595, 7.347003], [6.829104, 1.307987, 7.257432], [1.353092, 2.240452, 7.320508], [8.321134, 3.226559, 7.24942], [6.977738, -0.460779, 5.606917], [6.49451, 3.204964, 5.475405], [8.643819, 1.362884, 5.5172], [3.165056, 2.50666, 5.623933], [2.664338, 5.989991, 5.611734], [2.650314, -0.350311, 14.570293], [7.555524, 4.560276, 14.589501], [5.196859, -0.432671, 14.421266], [2.61003, 7.169998, 14.478776], [5.205112, 4.654476, 14.567389], [3.90977, 0.891915, 16.222028], [6.374371, -1.591289, 16.271343], [3.874737, 5.839128, 16.223332], [6.356522, 3.348063, 16.3162], [6.394761, 5.866573, 16.275965], [5.096534, 2.216099, 0.013988], [5.091691, 4.677589, 0.018468], [2.614497, -0.268125, -0.038068], [7.561588, 4.653683, -0.004849], [5.099162, -0.258059, -0.038099], [6.408913, 3.347837, 1.904364], [6.335236, 5.986247, 1.627744], [3.834479, 1.00058, 1.766822], [6.331188, -1.523138, 1.655727], [3.865451, 5.915268, 1.762029], [7.51292, 5.02037, 3.437307], [5.066426, -0.158284, 3.549706], [4.727759, 2.502804, 3.739022], [5.251172, 4.818373, 3.46144], [2.637988, -0.262669, 3.451663], [5.098238, 1.015196, 12.486542], [4.508183, 4.471929, 12.454319], [1.57906, 0.616832, 12.636867], [3.630086, -1.048438, 12.582074], [8.148112, 5.021751, 12.484076], [4.346419, 6.261024, 10.834348], [6.341737, 4.740761, 10.792279], [3.34059, 0.753635, 10.840698], [5.314438, -0.728065, 10.731072], [4.870876, 2.764636, 10.759164], [3.583739, -0.96413, 9.052314], [8.081144, 4.970609, 9.039921], [5.098201, 1.021142, 9.04139], [4.592102, 4.520798, 9.051895], [1.627072, 0.528171, 9.052729], [5.316992, -0.723359, 7.327567], [7.358329, -2.203841, 7.322287], [4.372473, 6.263386, 7.264227], [6.350952, 4.762608, 7.314183], [3.330123, 0.741859, 7.256561], [4.517853, 4.467737, 5.625179], [1.554089, 0.625495, 5.42454], [3.642134, -1.067108, 5.436431], [8.188502, 4.976597, 5.604992], [5.08065, 1.043575, 5.605757], [6.79947, 1.464228, 3.908591]]}, "relaxed_by_dft_angstrom": {"symbols": ["Co", "Co", "Co", "Co", "Co", "Co", "Co", "Co", "Co", "Co", "Co", "Co", "Co", "Co", "Co", "Co", "Co", "Co", "Co", "Co", "Co", "Co", "Co", "Co", "Co", "Co", "Co", "Co", "Co", "Co", "Co", "Co", "Co", "Co", "Co", "Co", "Co", "Co", "Co", "Co", "Co", "Co", "Co", "Co", "Co", "Co", "Co", "Co", "Co", "Co", "Co", "Co", "Co", "Co", "Co", "Co", "Co", "Co", "Co", "Co", "Co", "Co", "Co", "Co", "Co", "Co", "Co", "Co", "Co", "Co", "Co", "Co", "Co", "Co", "Co", "Co", "Co", "Co", "Co", "Co", "Co", "Co", "Co", "Co", "Co", "Co", "Co", "Co", "Co", "Co", "Co", "Co", "Co", "Co", "Co", "Co", "Co", "Co", "Co", "Co", "Ni"], "cell": [[7.453895, -2.484632, 0.0], [2.484632, 7.453895, 0.0], [0.041411, -0.082821, 18.012229]], "positions": [[7.594818, 2.114555, 14.560295], [2.608388, 2.054355, 14.587131], [2.711272, 4.529466, 14.413403], [5.095471, 2.200827, 14.479858], [7.712243, -0.337142, 14.570955], [8.878596, 3.334508, 16.225486], [3.895175, 3.368379, 16.260581], [6.364691, 0.882902, 16.220617], [1.393755, 0.866388, 16.31818], [1.430729, 3.380744, 16.28891], [2.6043, 7.143748, -0.047542], [7.576751, -0.239751, -0.006953], [7.578446, 2.196071, 0.012828], [2.600193, 2.223122, 0.003801], [2.611054, 4.66932, 0.00641], [1.355852, 0.920656, 1.617741], [1.262701, 3.524868, 1.917119], [8.891458, 3.468954, 1.710976], [3.838706, 3.451615, 1.74363], [6.259081, 0.915311, 1.702486], [2.406119, 2.108447, 3.465337], [2.950772, 4.429236, 3.755557], [2.694888, 7.044273, 3.504703], [7.546903, -0.626548, 3.425755], [8.374415, 3.029858, 3.918753], [2.586331, 5.974416, 12.477837], [6.99007, -0.451479, 12.457722], [6.544908, 3.107582, 12.632214], [8.599999, 1.445717, 12.564825], [3.176587, 2.577736, 12.482701], [6.824214, 1.305173, 10.823939], [1.364678, 2.26564, 10.791574], [8.305063, 3.2548, 10.836857], [2.826509, 4.256985, 10.717485], [7.347559, -2.187334, 10.76174], [8.543945, 1.516639, 9.046097], [3.105884, 2.489453, 9.049307], [2.605043, 6.005686, 9.04159], [7.070326, -0.444226, 9.042977], [6.596638, 3.031278, 9.045627], [2.841023, 4.241251, 7.36261], [4.857265, 2.781227, 7.346462], [6.831305, 1.317628, 7.272018], [1.354624, 2.244704, 7.31312], [8.31934, 3.239732, 7.258349], [6.990057, -0.422312, 5.61194], [6.525258, 3.171603, 5.504083], [8.632968, 1.385612, 5.553509], [3.146581, 2.532567, 5.620464], [2.628163, 5.970528, 5.62116], [2.627274, -0.368892, 14.581104], [7.580004, 4.533038, 14.591567], [5.197568, -0.437325, 14.419809], [2.609662, 7.164771, 14.486288], [5.230246, 4.627932, 14.56788], [3.917426, 0.879887, 16.223924], [6.379644, -1.601097, 16.273476], [3.87509, 5.823675, 16.220416], [6.36485, 3.33253, 16.327897], [6.404452, 5.84811, 16.281601], [5.087432, 2.210575, 0.00968], [5.104921, 4.670083, 0.010018], [2.609117, -0.285912, -0.039144], [7.577619, 4.645335, -0.004751], [5.097184, -0.263426, -0.045237], [6.406312, 3.350415, 1.905365], [6.345102, 5.985395, 1.620112], [3.81564, 1.010257, 1.750112], [6.339577, -1.536514, 1.65122], [3.881225, 5.892518, 1.752928], [7.570214, 5.045901, 3.422601], [5.032766, -0.122434, 3.54288], [4.729342, 2.496556, 3.755779], [5.273864, 4.804791, 3.462743], [2.617507, -0.267434, 3.41969], [5.072328, 1.010655, 12.478719], [4.506802, 4.513027, 12.453895], [1.57203, 0.619661, 12.641137], [3.633014, -1.03975, 12.576732], [8.151723, 5.059944, 12.489892], [4.341332, 6.274095, 10.831904], [6.339314, 4.757068, 10.793491], [3.334266, 0.766458, 10.842037], [5.311251, -0.712885, 10.724113], [4.8641, 2.779766, 10.756243], [3.57879, -0.959057, 9.049732], [8.082833, 4.987413, 9.040234], [5.080362, 1.029091, 9.040994], [4.598408, 4.532906, 9.049274], [1.623966, 0.533714, 9.051618], [5.319123, -0.715851, 7.327424], [7.354099, -2.197649, 7.321232], [4.36931, 6.2648, 7.255706], [6.351565, 4.770361, 7.303312], [3.325981, 0.751626, 7.250376], [4.533678, 4.479461, 5.624353], [1.556394, 0.596961, 5.414288], [3.645045, -1.045517, 5.432113], [8.191197, 5.000441, 5.59654], [5.079192, 1.0462, 5.611261], [6.817443, 1.457693, 3.908229]]}}], "run_times": ["r²SCAN equation of state in the DFT code (1 atoms): 20 s on 16 vCPUs (Intel Xeon).", "vibrations with the learned potential PET-OMat (108 atoms): 93 s on 16 vCPUs (AMD EPYC).", "search for sites, and vibrations, with the learned potential PET-OMat, 4 runs (88 to 108 atoms): 68 to 271 s each on 16 vCPUs (AMD EPYC, Intel Xeon).", "r²SCAN relaxation, 2 runs (108 atoms): 507 to 1,526 s each on 16 vCPUs (AMD EPYC, Intel Xeon).", "search for the boundary's structure with the learned potential PET-OMat, 3 runs (88 to 100 atoms): 51 to 63 s each on 16 vCPUs (AMD EPYC).", "r²SCAN relaxation, 15 runs (88 to 101 atoms): 666 to 6,976 s each on 60 vCPUs (AMD EPYC, Intel Xeon)."]}